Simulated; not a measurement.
{"material": "Ni₂B on β-Ga₂O₃(001)", "family": "contacts to zinc oxide and gallium oxide", "design": {"semiconductor": "beta-Ga2O3", "face": "(001)", "contact": "Ni2B"}, "name": "Ni₂B on β-Ga₂O₃(001)", "semiconductor": "beta-Ga2O3", "semiconductor_face": "(001)", "contact": "Ni2B", "contact_structure": "relaxed from COD 1511265", "contact_space_group": "I4/mcm", "spin": "none, so any magnetic order is left out", "terminating_element": null, "segregated_element": null, "method": "Periodic cells of alternating semiconductor and contact, each with two interfaces and its own orientation of the contact, which takes the strain. The learned potential PET-MAD chose each cell's endings and arrangement. The DFT code then relaxed all but the semiconductor's middle in r²SCAN (PAW, 480 eV). A barrier joins r²SCAN's Fermi level to the bulk's HSE06 band edges through the electrostatic potential in that middle. It and the interface energy are means of the cell's two interfaces. The interface energy is against the bulk semiconductor and the strained contact, whose strain energy is the learned potential's, at the chemical potentials given, which are in the middle of any range that is left free, and against the pure element for any added atoms. That with no reservoir has each cell at the potentials that favour it least, of those that the two crystals allow. A relaxation has settled once its forces are under 0.12 eV/Å and the next step promises under 0.03 eV, or once they are under 0.35 eV/Å and two steps have gained under 0.03 eV.", "check_against_measurements": {"summary": "This method failed its comparison with measurements on such contacts. Against published electron barriers of 28 contacts on ZnO and β-Ga₂O₃, it was 0.57 eV off (root mean square), and 0.28 eV too low on average. The difference between two contacts was 0.75 eV off, which is worse than the 0.25 eV of predicting none, as it makes barriers vary with the metal far more than measured ones do. Compounds and interface energies are unchecked. That comparison came before the search was made to favour stoichiometric faces, and a rerun of most of its cases was still worse than predicting none. The calculated gaps of ZnO and β-Ga₂O₃ are only 2.50 and 4.19 eV, against a measured 3.35 (as quoted in Allen's thesis, University of Canterbury, 2008) and 4.88 (as quoted by Mock et al., Physical Review B 96, 245205, 2017), so hole barriers are probably too low. So these values are this method's, and aren't known to be a real contact's.", "properties": {}}, "notes": ["every interface is clean and at 0 K; the search lets the outer 3 to 4 Å of each crystal mix, which for a reactive metal can take up most or all of the contact, as that may be only 11 Å thick", "the search is short and can miss the lowest arrangement, and the barriers have no image lowering or band bending", "the k-mesh is shifted to leave out the zone's centre, so states at a band's very edge aren't sampled; a negative barrier means that the Fermi level lies in the band, and its size is rough", "in choosing the cells, any more or less O than a stoichiometric face has was priced at whichever end of the semiconductor's range of chemical potentials favours it least"], "caution": "Some of these results are doubtful; see the notes after them.", "electron_barrier_eV": 0.64, "hole_barrier_eV": 3.55, "hse06_band_gap_eV": 4.19, "interface_energy_J_per_m2": 1.95, "interface_energy_with_no_reservoir_J_per_m2": 2.01, "values_are": "means over the cells", "cells_without_a_result": 0, "barrier_standard_error_eV": 0.14, "barrier_standard_error_is": "from these cells' scatter", "chemical_potentials_against_the_elements_eV": {"Ga": -2.61, "O": -1.74, "Ni": -0.22, "B": -0.43}, "cells": [{"contact_face": "(101)", "contact_strains_percent": [-2.2, -4.7], "area_angstrom2": 74.5, "formula": "B47Ga64Ni90O96", "electron_barrier_eV": 0.47, "hole_barrier_eV": 3.72, "interface_energy_J_per_m2": 2.01, "k_mesh": [4, 2, 1], "largest_force_eV_per_angstrom": 0.118, "relaxation_settled": true, "thickest_mixed_layer_angstrom": 0.0, "contact_atoms": 137, "contact_atoms_over_3.6_angstrom_from_the_semiconductors": 96, "structure_from_the_learned_potential": {"lattice_angstrom": [[-1.519, 6.128, 0.0], [-12.153, 0.0, 0.0], [0.996, -2.235, 38.34]], "species": ["Ni", "Ni", "Ni", "Ni", "Ni", "B", "B", "B", "B", "B", "Ni", "Ni", "Ni", "Ni", "Ni", "Ni", "B", "Ni", "B", "Ni", "Ni", "B", "Ni", "Ni", "Ni", "Ni", "Ni", "Ni", "B", "B", "B", "O", "O", "O", "O", "Ga", "Ga", "Ga", "Ga", "O", "O", "O", "O", "Ga", "Ga", "Ga", "Ga", "O", "O", "O", "O", "O", "O", "O", "O", "Ga", "Ga", "Ga", "Ga", "O", "O", "O", "O", "Ga", "Ga", "Ga", "Ga", "O", "O", "O", "O", "O", "O", "O", "O", "Ga", "Ga", "Ga", "Ga", "O", "O", "O", "O", "Ga", "Ga", "Ga", "Ga", "O", "O", "O", "O", "O", "O", "O", "O", "Ga", "Ga", "Ga", "Ga", "O", "O", "O", "O", "Ga", "Ga", "Ga", "Ga", "O", "O", "O", "O", "O", "O", "O", "O", "Ga", "Ga", "Ga", "Ga", "O", "O", "O", "O", "Ga", "Ga", "Ga", "Ga", "O", "O", "O", "O", "O", "O", "O", "O", "Ga", "Ga", "Ga", "Ga", "O", "O", "O", "O", "Ga", "Ga", "Ga", "Ga", "O", "O", "O", "O", "O", "O", "O", "O", "Ga", "Ga", "Ga", "Ga", "O", "O", "O", "O", "Ga", "Ga", "Ga", "Ga", "O", "O", "O", "O", "O", "O", "O", "O", "Ga", "Ga", "Ga", "Ga", "O", "O", "O", "O", "Ga", "Ga", "Ga", "Ga", "O", "O", "O", "O", "B", "B", "B", "Ni", "Ni", "Ni", "Ni", "Ni", "Ni", "Ni", "B", "Ni", "B", "Ni", "B", "Ni", "Ni", "Ni", "Ni", "Ni", "Ni", "B", "B", "B", "B", "B", "Ni", "Ni", "Ni", "Ni", "Ni", "Ni", "Ni", "Ni", "Ni", "Ni", "B", "B", "B", "B", "B", "Ni", "Ni", "Ni", "Ni", "Ni", "Ni", "Ni", "Ni", "Ni", "Ni", "B", "B", "B", "B", "B", "Ni", "Ni", "Ni", "Ni", "Ni", "Ni", "Ni", "Ni", "Ni", "Ni", "B", "B", "B", "B", "B", "Ni", "Ni", "Ni", "Ni", "Ni", "Ni", "Ni", "Ni", "Ni", "Ni", "B", "B", "B", "B", "B", "Ni", "Ni", "Ni", "Ni", "Ni", "Ni", "Ni", "Ni", "Ni", "Ni", "B", "B", "B", "B", "B", "Ni", "Ni", "Ni", "Ni", "Ni"], "cartesian_positions_angstrom": [[-8.266, 1.213, -14.567], [-6.742, 4.891, -14.466], [-3.682, 2.404, -14.407], [-11.33, 3.599, -14.324], [-2.189, 6.055, -14.238], [-4.907, 0.803, -14.256], [-7.986, 3.218, -14.248], [-11.058, 5.632, -14.138], [-12.577, 1.925, -13.983], [-3.433, 4.421, -14.001], [-6.099, 2.482, -13.986], [-9.193, 4.795, -13.903], [-4.627, 6.031, -13.81], [-10.71, 1.165, -13.819], [-1.557, 3.588, -13.772], [-6.346, 0.382, -12.946], [-7.595, 2.021, -12.808], [-12.432, 5.191, -12.533], [-3.1, 3.084, -12.585], [-4.949, 3.977, -12.563], [-1.783, 1.502, -12.479], [-10.653, 4.37, -12.495], [-9.435, 2.768, -12.426], [-8.754, 0.341, -12.444], [-4.306, 1.483, -12.335], [-7.401, 4.05, -12.333], [-11.841, 2.68, -12.127], [-2.766, 4.958, -12.043], [-10.564, 1.105, -11.836], [-6.071, 5.45, -11.854], [-8.901, 5.145, -11.701], [-1.523, 0.314, -10.827], [-4.505, 0.197, -10.78], [-10.678, 0.363, -10.672], [-9.132, 5.999, -10.611], [-1.62, 3.526, -10.399], [-4.548, 3.376, -10.3], [-10.556, 3.393, -10.181], [-7.534, 3.326, -10.186], [-12.207, 2.474, -9.992], [-6.041, 2.28, -9.815], [-3.027, 2.402, -9.786], [-9.063, 2.347, -9.686], [-2.973, 0.514, -9.489], [-12.247, 0.55, -9.48], [-6.053, 0.454, -9.372], [-9.136, 0.489, -9.315], [-4.549, 4.72, -8.918], [-1.527, 4.762, -8.911], [-10.669, 4.709, -8.858], [-7.554, 4.689, -8.825], [-4.523, 0.613, -8.127], [-1.518, 0.644, -8.115], [-10.672, 0.645, -8.097], [-7.59, 0.601, -8.078], [-3.042, 4.83, -7.459], [-12.191, 4.837, -7.437], [-6.05, 4.828, -7.431], [-9.1, 4.827, -7.369], [-12.16, 2.931, -7.179], [-6.069, 2.925, -7.123], [-3.043, 2.946, -7.106], [-9.115, 2.939, -7.074], [-4.548, 1.949, -6.793], [-1.527, 1.977, -6.786], [-7.588, 1.969, -6.764], [-10.648, 1.972, -6.768], [-1.532, 5.189, -6.288], [-10.651, 5.193, -6.286], [-7.576, 5.21, -6.27], [-4.547, 5.2, -6.29], [-10.639, 1.472, -5.029], [-7.597, 1.461, -5.027], [-4.557, 1.47, -5.037], [-1.515, 1.48, -5.039], [-1.519, 4.751, -4.484], [-10.634, 4.751, -4.484], [-7.596, 4.751, -4.484], [-4.557, 4.751, -4.484], [-12.153, 3.757, -4.196], [-9.115, 3.757, -4.196], [-6.076, 3.757, -4.196], [-3.038, 3.757, -4.196], [-12.153, 1.848, -3.866], [-9.115, 1.848, -3.866], [-6.076, 1.848, -3.866], [-3.038, 1.848, -3.866], [-1.519, 6.085, -3.178], [-10.634, 6.085, -3.178], [-7.596, 6.085, -3.178], [-4.557, 6.085, -3.178], [-10.634, 2.013, -2.462], [-7.596, 2.013, -2.462], [-4.557, 2.013, -2.462], [-1.519, 2.013, -2.462], [-10.634, 0.123, -1.775], [-7.596, 0.123, -1.775], [-4.557, 0.123, -1.775], [-1.519, 0.123, -1.775], [-12.153, 4.341, -1.445], [-9.115, 4.341, -1.445], [-6.076, 4.341, -1.445], [-3.038, 4.341, -1.445], [-10.634, 3.348, -1.156], [-7.596, 3.348, -1.156], [-4.557, 3.348, -1.156], [-1.519, 3.348, -1.156], [-12.153, 0.476, -0.616], [-9.115, 0.476, -0.616], [-6.076, 0.476, -0.616], [-3.038, 0.476, -0.616], [-10.634, 2.88, 0.616], [-7.596, 2.88, 0.616], [-4.557, 2.88, 0.616], [-1.519, 2.88, 0.616], [-12.153, 0.008, 1.156], [-9.115, 0.008, 1.156], [-6.076, 0.008, 1.156], [-3.038, 0.008, 1.156], [-12.153, 5.143, 1.445], [-9.115, 5.143, 1.445], [-6.076, 5.143, 1.445], [-3.038, 5.143, 1.445], [-12.153, 3.233, 1.775], [-9.115, 3.233, 1.775], [-6.076, 3.233, 1.775], [-3.038, 3.233, 1.775], [-12.153, 1.343, 2.462], [-9.115, 1.343, 2.462], [-6.076, 1.343, 2.462], [-3.038, 1.343, 2.462], [-10.634, 3.399, 3.178], [-7.596, 3.399, 3.178], [-4.557, 3.399, 3.178], [-1.519, 3.399, 3.178], [-10.634, 1.509, 3.866], [-7.596, 1.509, 3.866], [-4.557, 1.509, 3.866], [-1.519, 1.509, 3.866], [-12.153, 5.727, 4.196], [-9.115, 5.727, 4.196], [-6.076, 5.727, 4.196], [-3.038, 5.727, 4.196], [-10.634, 4.734, 4.484], [-7.596, 4.734, 4.484], [-4.557, 4.734, 4.484], [-1.519, 4.734, 4.484], [-12.148, 1.876, 5.038], [-9.123, 1.874, 5.044], [-6.078, 1.89, 5.035], [-3.034, 1.907, 5.014], [-10.631, 4.301, 6.284], [-7.621, 4.269, 6.273], [-4.558, 4.268, 6.272], [-1.495, 4.303, 6.301], [-3.035, 1.37, 6.738], [-12.138, 1.374, 6.784], [-6.083, 1.407, 6.791], [-9.12, 1.402, 6.801], [-4.56, 0.402, 7.044], [-1.516, 0.398, 7.065], [-7.599, 0.434, 7.119], [-10.628, 0.421, 7.203], [-6.103, 4.641, 7.386], [-3.027, 4.638, 7.41], [-9.125, 4.671, 7.432], [-12.126, 4.641, 7.457], [-3.017, 2.706, 8.068], [-12.105, 2.72, 8.095], [-6.113, 2.768, 8.105], [-9.143, 2.744, 8.128], [-4.523, 4.724, 8.829], [-7.632, 4.816, 8.862], [-10.639, 4.784, 8.888], [-1.531, 4.697, 8.972], [-4.569, 2.831, 9.334], [-1.462, 2.757, 9.346], [-7.674, 2.959, 9.486], [-10.563, 2.866, 9.505], [-4.641, 0.986, 9.626], [-1.439, 0.881, 9.683], [-7.61, 1.098, 9.818], [-10.623, 0.961, 10.031], [-4.587, 6.148, 10.05], [-7.657, 6.152, 10.269], [-10.558, 6.088, 10.279], [-1.546, 5.987, 10.382], [-12.114, 3.12, 10.665], [-3.0, 2.762, 10.715], [-6.106, 3.411, 10.719], [-9.11, 3.234, 10.838], [-6.024, 4.344, 11.768], [-3.062, 1.937, 11.874], [-12.111, 2.778, 12.013], [-9.433, 4.798, 12.027], [-10.989, 1.022, 12.221], [-4.844, 5.944, 12.287], [-1.918, 3.605, 12.314], [-6.341, 2.261, 12.335], [-8.793, 2.225, 12.503], [-7.231, 5.822, 12.534], [-9.093, 0.206, 12.564], [-1.209, 1.086, 12.611], [-3.066, 5.196, 12.661], [-11.883, 4.764, 12.636], [-4.604, 1.398, 12.73], [-4.259, 3.516, 12.838], [-10.697, 3.012, 13.724], [-7.576, 0.547, 13.804], [-1.535, 5.51, 13.904], [-6.159, 4.245, 13.919], [-3.027, 1.802, 13.981], [-10.383, 5.037, 13.97], [-7.401, 2.581, 14.026], [-11.888, 1.377, 14.071], [-4.352, 0.148, 14.196], [-2.763, 3.872, 14.203], [-8.564, 4.202, 14.292], [-0.913, 3.0, 14.373], [-10.036, 0.574, 14.379], [-5.526, 1.773, 14.504], [-3.996, 5.48, 14.512], [-7.321, 5.773, 15.563], [-8.794, 2.156, 15.516], [-11.83, 4.605, 15.521], [-1.187, 0.946, 15.591], [-4.243, 3.372, 15.609], [-5.478, 4.991, 15.855], [-6.987, 1.287, 15.864], [-9.984, 3.788, 15.72], [-11.503, 0.11, 15.828], [-2.376, 2.572, 15.843], [-3.646, 0.905, 16.114], [-6.696, 3.338, 16.064], [-9.736, 5.8, 15.995], [-11.218, 2.158, 15.991], [-2.106, 4.591, 16.079], [-5.491, 1.673, 17.26], [-8.54, 4.132, 17.227], [-10.037, 0.462, 17.229], [-0.902, 2.896, 17.259], [-3.956, 5.346, 17.269], [-2.139, 1.248, 17.497], [-5.202, 3.703, 17.478], [-8.265, 6.152, 17.455], [-9.768, 2.48, 17.446], [-12.775, 4.926, 17.468], [-3.345, 2.866, 17.772], [-6.405, 5.328, 17.757], [-7.931, 1.656, 17.736], [-10.948, 4.099, 17.718], [-0.302, 0.415, 17.762], [-3.614, 0.784, 18.919], [-6.666, 3.244, 18.9], [-9.712, 5.7, 18.902], [-11.218, 2.026, 18.92], [-2.09, 4.461, 18.929], [-3.283, 6.087, 19.199], [-4.811, 2.41, 19.2], [-7.876, 4.868, 19.167], [-9.389, 1.192, 19.185], [-12.406, 3.644, 19.189], [-1.484, 1.985, 19.422], [-4.524, 4.436, 19.411], [-6.062, 0.774, 19.398], [-9.11, 3.229, 19.388], [-12.134, 5.67, 19.4], [-3.319, 2.771, 20.619], [-6.369, 5.224, 20.557], [-7.904, 1.554, 20.571], [-10.947, 3.982, 20.619], [-0.288, 0.304, 20.645], [-12.181, 2.328, 20.868], [-3.035, 4.799, 20.823], [-4.553, 1.127, 20.813], [-7.616, 3.569, 20.801], [-10.674, 6.01, 20.831], [-1.215, 3.948, 21.136], [-2.709, 0.293, 21.11], [-5.759, 2.757, 21.081], [-8.821, 5.19, 21.078], [-10.338, 1.507, 21.109], [-1.47, 1.869, 22.337], [-4.47, 4.325, 22.267], [-6.036, 0.667, 22.182], [-9.088, 3.114, 22.255], [-12.132, 5.56, 22.323], [-11.796, 1.061, 22.577], [-2.629, 3.489, 22.67], [-5.699, 5.967, 22.475], [-7.235, 2.28, 22.52], [-10.314, 4.742, 22.51], [-11.524, 3.09, 22.813], [-2.353, 5.504, 22.825], [-3.883, 1.87, 22.768], [-6.934, 4.323, 22.683], [-8.512, 0.673, 22.718]]}, "structure_relaxed_in_r2scan": {"lattice_angstrom": [[-1.519, 6.128, 0.0], [-12.153, 0.0, 0.0], [1.0, -2.144, 38.321]], "species": ["Ni", "Ni", "Ni", "Ni", "Ni", "B", "B", "B", "B", "B", "Ni", "Ni", "Ni", "Ni", "Ni", "Ni", "B", "Ni", "B", "Ni", "Ni", "B", "Ni", "Ni", "Ni", "Ni", "Ni", "Ni", "B", "B", "B", "O", "O", "O", "O", "Ga", "Ga", "Ga", "Ga", "O", "O", "O", "O", "Ga", "Ga", "Ga", "Ga", "O", "O", "O", "O", "O", "O", "O", "O", "Ga", "Ga", "Ga", "Ga", "O", "O", "O", "O", "Ga", "Ga", "Ga", "Ga", "O", "O", "O", "O", "O", "O", "O", "O", "Ga", "Ga", "Ga", "Ga", "O", "O", "O", "O", "Ga", "Ga", "Ga", "Ga", "O", "O", "O", "O", "O", "O", "O", "O", "Ga", "Ga", "Ga", "Ga", "O", "O", "O", "O", "Ga", "Ga", "Ga", "Ga", "O", "O", "O", "O", "O", "O", "O", "O", "Ga", "Ga", "Ga", "Ga", "O", "O", "O", "O", "Ga", "Ga", "Ga", "Ga", "O", "O", "O", "O", "O", "O", "O", "O", "Ga", "Ga", "Ga", "Ga", "O", "O", "O", "O", "Ga", "Ga", "Ga", "Ga", "O", "O", "O", "O", "O", "O", "O", "O", "Ga", "Ga", "Ga", "Ga", "O", "O", "O", "O", "Ga", "Ga", "Ga", "Ga", "O", "O", "O", "O", "O", "O", "O", "O", "Ga", "Ga", "Ga", "Ga", "O", "O", "O", "O", "Ga", "Ga", "Ga", "Ga", "O", "O", "O", "O", "B", "B", "B", "Ni", "Ni", "Ni", "Ni", "Ni", "Ni", "Ni", "B", "Ni", "B", "Ni", "B", "Ni", "Ni", "Ni", "Ni", "Ni", "Ni", "B", "B", "B", "B", "B", "Ni", "Ni", "Ni", "Ni", "Ni", "Ni", "Ni", "Ni", "Ni", "Ni", "B", "B", "B", "B", "B", "Ni", "Ni", "Ni", "Ni", "Ni", "Ni", "Ni", "Ni", "Ni", "Ni", "B", "B", "B", "B", "B", "Ni", "Ni", "Ni", "Ni", "Ni", "Ni", "Ni", "Ni", "Ni", "Ni", "B", "B", "B", "B", "B", "Ni", "Ni", "Ni", "Ni", "Ni", "Ni", "Ni", "Ni", "Ni", "Ni", "B", "B", "B", "B", "B", "Ni", "Ni", "Ni", "Ni", "Ni", "Ni", "Ni", "Ni", "Ni", "Ni", "B", "B", "B", "B", "B", "Ni", "Ni", "Ni", "Ni", "Ni"], "cartesian_positions_angstrom": [[-8.27, 1.187, -14.565], [-6.745, 4.864, -14.5], [-3.691, 2.395, -14.448], [-11.318, 3.589, -14.383], [-2.214, 6.046, -14.247], [-4.918, 0.794, -14.292], [-7.984, 3.206, -14.259], [-11.049, 5.636, -14.189], [-12.569, 1.938, -14.06], [-3.447, 4.402, -14.015], [-6.11, 2.47, -13.996], [-9.192, 4.787, -13.915], [-4.617, 6.035, -13.829], [-10.718, 1.186, -13.822], [-1.578, 3.57, -13.805], [-6.351, 0.364, -12.958], [-7.602, 2.01, -12.809], [-12.436, 5.198, -12.665], [-3.118, 3.06, -12.621], [-4.958, 3.98, -12.574], [-1.783, 1.52, -12.504], [-10.677, 4.382, -12.53], [-9.441, 2.789, -12.404], [-8.78, 0.344, -12.46], [-4.324, 1.459, -12.382], [-7.409, 4.056, -12.348], [-11.855, 2.715, -12.197], [-2.767, 4.924, -12.031], [-10.568, 1.064, -11.832], [-6.096, 5.448, -11.838], [-8.906, 5.163, -11.706], [-1.517, 0.309, -10.802], [-4.512, 0.187, -10.749], [-10.679, 0.424, -10.611], [-9.13, 5.988, -10.578], [-1.597, 3.523, -10.388], [-4.54, 3.388, -10.317], [-10.576, 3.376, -10.188], [-7.547, 3.337, -10.194], [-12.217, 2.486, -9.889], [-6.041, 2.301, -9.81], [-3.027, 2.413, -9.766], [-9.063, 2.368, -9.64], [-2.97, 0.523, -9.499], [-12.252, 0.566, -9.471], [-6.055, 0.466, -9.389], [-9.137, 0.498, -9.319], [-4.549, 4.726, -8.893], [-1.53, 4.776, -8.879], [-10.67, 4.712, -8.836], [-7.554, 4.696, -8.802], [-4.53, 0.626, -8.118], [-1.525, 0.654, -8.096], [-10.657, 0.648, -8.057], [-7.586, 0.615, -8.068], [-3.041, 4.843, -7.467], [-12.188, 4.854, -7.438], [-6.049, 4.844, -7.442], [-9.098, 4.84, -7.386], [-12.158, 2.953, -7.11], [-6.069, 2.942, -7.088], [-3.044, 2.961, -7.07], [-9.112, 2.96, -7.025], [-4.549, 1.958, -6.8], [-1.527, 1.988, -6.786], [-7.588, 1.978, -6.771], [-10.643, 1.985, -6.763], [-1.534, 5.196, -6.27], [-10.643, 5.199, -6.269], [-7.576, 5.216, -6.257], [-4.549, 5.202, -6.276], [-10.638, 1.485, -5.012], [-7.595, 1.48, -5.017], [-4.556, 1.489, -5.028], [-1.517, 1.493, -5.026], [-1.519, 4.751, -4.484], [-10.634, 4.751, -4.484], [-7.596, 4.751, -4.484], [-4.557, 4.751, -4.484], [-12.153, 3.757, -4.196], [-9.115, 3.757, -4.196], [-6.076, 3.757, -4.196], [-3.038, 3.757, -4.196], [-12.153, 1.848, -3.866], [-9.115, 1.848, -3.866], [-6.076, 1.848, -3.866], [-3.038, 1.848, -3.866], [-1.519, 6.085, -3.178], [-10.634, 6.085, -3.178], [-7.596, 6.085, -3.178], [-4.557, 6.085, -3.178], [-10.634, 2.013, -2.462], [-7.596, 2.013, -2.462], [-4.557, 2.013, -2.462], [-1.519, 2.013, -2.462], [-10.634, 0.123, -1.775], [-7.596, 0.123, -1.775], [-4.557, 0.123, -1.775], [-1.519, 0.123, -1.775], [-12.153, 4.341, -1.445], [-9.115, 4.341, -1.445], [-6.076, 4.341, -1.445], [-3.038, 4.341, -1.445], [-10.634, 3.348, -1.156], [-7.596, 3.348, -1.156], [-4.557, 3.348, -1.156], [-1.519, 3.348, -1.156], [-12.153, 0.476, -0.616], [-9.115, 0.476, -0.616], [-6.076, 0.476, -0.616], [-3.038, 0.476, -0.616], [-10.634, 2.88, 0.616], [-7.596, 2.88, 0.616], [-4.557, 2.88, 0.616], [-1.519, 2.88, 0.616], [-12.153, 0.008, 1.156], [-9.115, 0.008, 1.156], [-6.076, 0.008, 1.156], [-3.038, 0.008, 1.156], [-12.153, 5.143, 1.445], [-9.115, 5.143, 1.445], [-6.076, 5.143, 1.445], [-3.038, 5.143, 1.445], [-12.153, 3.233, 1.775], [-9.115, 3.233, 1.775], [-6.076, 3.233, 1.775], [-3.038, 3.233, 1.775], [-12.153, 1.343, 2.462], [-9.115, 1.343, 2.462], [-6.076, 1.343, 2.462], [-3.038, 1.343, 2.462], [-10.634, 3.399, 3.178], [-7.596, 3.399, 3.178], [-4.557, 3.399, 3.178], [-1.519, 3.399, 3.178], [-10.634, 1.509, 3.866], [-7.596, 1.509, 3.866], [-4.557, 1.509, 3.866], [-1.519, 1.509, 3.866], [-12.153, 5.727, 4.196], [-9.115, 5.727, 4.196], [-6.076, 5.727, 4.196], [-3.038, 5.727, 4.196], [-10.634, 4.734, 4.484], [-7.596, 4.734, 4.484], [-4.557, 4.734, 4.484], [-1.519, 4.734, 4.484], [-12.149, 1.856, 5.025], [-9.122, 1.854, 5.032], [-6.078, 1.865, 5.026], [-3.035, 1.882, 5.004], [-10.632, 4.284, 6.267], [-7.618, 4.254, 6.257], [-4.56, 4.252, 6.254], [-1.499, 4.288, 6.282], [-3.039, 1.343, 6.74], [-12.144, 1.348, 6.781], [-6.083, 1.38, 6.795], [-9.12, 1.377, 6.8], [-4.562, 0.37, 7.011], [-1.519, 0.364, 7.02], [-7.6, 0.401, 7.072], [-10.629, 0.39, 7.155], [-6.101, 4.611, 7.399], [-3.027, 4.609, 7.421], [-9.126, 4.641, 7.437], [-12.131, 4.611, 7.464], [-3.021, 2.68, 8.047], [-12.116, 2.695, 8.069], [-6.107, 2.736, 8.092], [-9.143, 2.718, 8.112], [-4.53, 4.703, 8.806], [-7.631, 4.788, 8.836], [-10.637, 4.756, 8.861], [-1.528, 4.675, 8.945], [-4.566, 2.804, 9.348], [-1.465, 2.725, 9.347], [-7.674, 2.93, 9.488], [-10.558, 2.836, 9.508], [-4.651, 0.95, 9.614], [-1.448, 0.842, 9.639], [-7.616, 1.057, 9.77], [-10.615, 0.934, 9.989], [-4.591, 6.118, 10.063], [-7.667, 6.122, 10.286], [-10.564, 6.057, 10.286], [-1.545, 5.988, 10.386], [-12.122, 3.06, 10.625], [-3.001, 2.737, 10.666], [-6.106, 3.393, 10.694], [-9.105, 3.21, 10.811], [-5.966, 4.318, 11.76], [-3.053, 1.96, 11.872], [-12.154, 2.8, 11.996], [-9.444, 4.798, 12.025], [-11.016, 1.011, 12.254], [-4.846, 5.92, 12.294], [-1.911, 3.581, 12.386], [-6.338, 2.268, 12.362], [-8.782, 2.194, 12.524], [-7.225, 5.836, 12.55], [-9.099, 0.203, 12.579], [-1.212, 1.087, 12.644], [-3.058, 5.192, 12.666], [-11.875, 4.749, 12.676], [-4.585, 1.398, 12.732], [-4.252, 3.498, 12.867], [-10.674, 3.0, 13.741], [-7.57, 0.541, 13.821], [-1.528, 5.518, 13.918], [-6.15, 4.248, 13.92], [-3.015, 1.806, 13.998], [-10.37, 5.042, 14.01], [-7.385, 2.576, 14.078], [-11.886, 1.384, 14.111], [-4.324, 0.149, 14.21], [-2.752, 3.878, 14.254], [-8.558, 4.205, 14.3], [-0.903, 3.009, 14.419], [-10.026, 0.584, 14.394], [-5.511, 1.766, 14.502], [-3.983, 5.496, 14.517], [-7.326, 5.776, 15.562], [-8.804, 2.17, 15.531], [-11.833, 4.621, 15.526], [-1.186, 0.956, 15.602], [-4.256, 3.383, 15.606], [-5.483, 5.007, 15.853], [-6.992, 1.3, 15.847], [-9.995, 3.809, 15.715], [-11.507, 0.131, 15.836], [-2.388, 2.585, 15.861], [-3.653, 0.919, 16.117], [-6.696, 3.351, 16.054], [-9.744, 5.817, 16.009], [-11.214, 2.174, 16.007], [-2.109, 4.617, 16.096], [-5.49, 1.694, 17.247], [-8.531, 4.145, 17.221], [-10.032, 0.477, 17.235], [-0.892, 2.924, 17.256], [-3.952, 5.372, 17.256], [-2.134, 1.278, 17.498], [-5.188, 3.728, 17.482], [-8.254, 6.172, 17.456], [-9.756, 2.5, 17.463], [-12.766, 4.956, 17.484], [-3.339, 2.897, 17.767], [-6.397, 5.356, 17.745], [-7.922, 1.682, 17.732], [-10.939, 4.125, 17.711], [-0.3, 0.45, 17.772], [-3.622, 0.815, 18.905], [-6.668, 3.274, 18.883], [-9.718, 5.73, 18.886], [-11.222, 2.061, 18.915], [-2.095, 4.495, 18.916], [-3.297, 6.124, 19.182], [-4.817, 2.443, 19.179], [-7.879, 4.902, 19.142], [-9.398, 1.227, 19.168], [-12.413, 3.68, 19.176], [-1.494, 2.029, 19.415], [-4.528, 4.474, 19.396], [-6.066, 0.808, 19.383], [-9.114, 3.265, 19.381], [-12.137, 5.706, 19.403], [-3.319, 2.818, 20.599], [-6.364, 5.263, 20.536], [-7.899, 1.593, 20.547], [-10.939, 4.022, 20.602], [-0.285, 0.354, 20.616], [-12.173, 2.378, 20.85], [-3.028, 4.848, 20.807], [-4.547, 1.17, 20.796], [-7.607, 3.616, 20.778], [-10.661, 6.06, 20.816], [-1.211, 4.0, 21.112], [-2.707, 0.344, 21.087], [-5.755, 2.804, 21.06], [-8.817, 5.236, 21.051], [-10.335, 1.557, 21.102], [-1.482, 1.923, 22.306], [-4.48, 4.383, 22.242], [-6.047, 0.714, 22.152], [-9.092, 3.168, 22.231], [-12.133, 5.608, 22.29], [-11.808, 1.111, 22.551], [-2.642, 3.547, 22.623], [-5.717, 6.025, 22.44], [-7.244, 2.334, 22.484], [-10.322, 4.797, 22.483], [-11.547, 3.16, 22.794], [-2.365, 5.563, 22.779], [-3.897, 1.937, 22.734], [-6.947, 4.381, 22.662], [-8.507, 0.726, 22.688]]}}, {"contact_face": "(101)", "contact_strains_percent": [-2.2, -4.7], "area_angstrom2": 74.5, "formula": "B42Ga64Ni79O96", "electron_barrier_eV": 0.36, "hole_barrier_eV": 3.82, "interface_energy_J_per_m2": 2.05, "rough_electron_barriers_at_the_semiconductors_upper_and_lower_faces_from_the_field_in_its_middle_eV": [0.62, 0.11], "k_mesh": [4, 2, 1], "largest_force_eV_per_angstrom": 0.093, "relaxation_settled": true, "thickest_mixed_layer_angstrom": 0.0, "contact_atoms": 121, "contact_atoms_over_3.6_angstrom_from_the_semiconductors": 80, "structure_from_the_learned_potential": {"lattice_angstrom": [[-1.519, 6.128, 0.0], [-12.153, 0.0, 0.0], [-5.665, 1.914, 36.641]], "species": ["Ni", "Ni", "Ni", "Ni", "B", "B", "Ni", "B", "B", "B", "Ni", "Ni", "Ni", "Ni", "Ni", "Ni", "Ni", "B", "Ni", "B", "Ni", "Ni", "Ni", "Ni", "Ni", "B", "Ni", "B", "B", "B", "O", "O", "O", "O", "Ga", "Ga", "Ga", "Ga", "O", "O", "O", "O", "Ga", "Ga", "Ga", "Ga", "O", "O", "O", "O", "O", "O", "O", "O", "Ga", "Ga", "Ga", "Ga", "O", "O", "O", "O", "Ga", "Ga", "Ga", "Ga", "O", "O", "O", "O", "O", "O", "O", "O", "Ga", "Ga", "Ga", "Ga", "O", "O", "O", "O", "Ga", "Ga", "Ga", "Ga", "O", "O", "O", "O", "O", "O", "O", "O", "Ga", "Ga", "Ga", "Ga", "O", "O", "O", "O", "Ga", "Ga", "Ga", "Ga", "O", "O", "O", "O", "O", "O", "O", "O", "Ga", "Ga", "Ga", "Ga", "O", "O", "O", "O", "Ga", "Ga", "Ga", "Ga", "O", "O", "O", "O", "O", "O", "O", "O", "Ga", "Ga", "Ga", "Ga", "O", "O", "O", "O", "Ga", "Ga", "Ga", "Ga", "O", "O", "O", "O", "O", "O", "O", "O", "Ga", "Ga", "Ga", "Ga", "O", "O", "O", "O", "Ga", "Ga", "Ga", "Ga", "O", "O", "O", "O", "O", "O", "O", "O", "Ga", "Ga", "Ga", "Ga", "O", "O", "O", "O", "Ga", "Ga", "Ga", "Ga", "O", "O", "O", "O", "B", "B", "Ni", "B", "Ni", "Ni", "Ni", "Ni", "Ni", "Ni", "B", "B", "Ni", "Ni", "B", "Ni", "Ni", "Ni", "Ni", "Ni", "Ni", "B", "B", "B", "B", "B", "Ni", "Ni", "Ni", "Ni", "Ni", "Ni", "Ni", "Ni", "Ni", "Ni", "B", "B", "B", "B", "B", "Ni", "Ni", "Ni", "Ni", "Ni", "Ni", "Ni", "Ni", "Ni", "Ni", "B", "B", "B", "B", "B", "Ni", "Ni", "Ni", "Ni", "Ni", "Ni", "Ni", "Ni", "Ni", "Ni", "B", "B", "B", "B", "B", "Ni", "Ni", "Ni", "Ni", "Ni", "Ni", "Ni", "Ni", "Ni", "Ni", "B", "B", "B", "B", "B", "Ni", "Ni", "Ni", "Ni", "Ni"], "cartesian_positions_angstrom": [[-8.136, 3.146, -14.467], [-5.035, 0.566, -14.466], [-12.63, 1.885, -14.355], [-3.512, 4.269, -14.335], [-6.86, 4.68, -14.278], [-2.267, 5.919, -14.186], [-11.174, 5.627, -14.029], [-11.451, 3.534, -14.064], [-3.818, 2.196, -14.072], [-8.39, 1.141, -14.02], [-8.715, 5.63, -13.852], [-5.736, 2.912, -13.892], [-13.241, 4.355, -13.763], [-10.254, 1.933, -13.758], [-2.521, 0.587, -13.771], [-5.398, 5.043, -12.971], [-11.728, 0.379, -12.713], [-8.73, 2.522, -12.702], [-2.328, 2.66, -12.668], [-4.248, 3.404, -12.586], [-7.083, 1.542, -12.515], [-10.055, 4.06, -12.498], [-7.571, 4.148, -12.309], [-4.432, 1.409, -12.31], [-12.129, 2.911, -12.157], [-1.432, 1.02, -12.011], [-3.034, 4.897, -11.992], [-11.775, 5.163, -11.985], [-8.919, 5.521, -11.798], [-6.454, 5.499, -11.531], [-12.03, 6.043, -10.941], [-1.539, 0.334, -10.769], [-7.535, 0.256, -10.742], [-4.655, 0.256, -10.566], [-1.583, 3.407, -10.38], [-4.463, 3.416, -10.31], [-10.55, 3.372, -10.297], [-7.576, 3.389, -10.172], [-12.105, 2.332, -9.927], [-6.012, 2.424, -9.849], [-9.091, 2.317, -9.788], [-3.025, 2.369, -9.707], [-9.119, 0.454, -9.504], [-12.162, 0.49, -9.434], [-3.032, 0.541, -9.329], [-6.099, 0.597, -9.276], [-1.506, 4.721, -8.952], [-4.547, 4.758, -8.914], [-10.6, 4.704, -8.911], [-7.61, 4.738, -8.802], [-10.631, 0.605, -8.187], [-7.622, 0.646, -8.097], [-1.487, 0.621, -8.094], [-4.555, 0.645, -8.034], [-12.143, 4.812, -7.467], [-3.03, 4.826, -7.438], [-9.119, 4.829, -7.417], [-6.093, 4.84, -7.405], [-12.14, 2.911, -7.195], [-6.088, 2.938, -7.13], [-9.128, 2.935, -7.108], [-3.027, 2.949, -7.09], [-10.631, 1.933, -6.811], [-1.507, 1.978, -6.776], [-7.612, 1.978, -6.76], [-4.556, 2.009, -6.744], [-1.499, 5.175, -6.307], [-10.648, 5.197, -6.297], [-7.608, 5.21, -6.265], [-4.553, 5.179, -6.293], [-10.639, 1.468, -5.053], [-7.597, 1.467, -5.028], [-4.557, 1.471, -5.022], [-1.515, 1.468, -5.038], [-1.519, 4.751, -4.484], [-10.634, 4.751, -4.484], [-7.596, 4.751, -4.484], [-4.557, 4.751, -4.484], [-12.153, 3.757, -4.196], [-9.115, 3.757, -4.196], [-6.076, 3.757, -4.196], [-3.038, 3.757, -4.196], [-12.153, 1.848, -3.866], [-9.115, 1.848, -3.866], [-6.076, 1.848, -3.866], [-3.038, 1.848, -3.866], [-1.519, 6.085, -3.178], [-10.634, 6.085, -3.178], [-7.596, 6.085, -3.178], [-4.557, 6.085, -3.178], [-10.634, 2.013, -2.462], [-7.596, 2.013, -2.462], [-4.557, 2.013, -2.462], [-1.519, 2.013, -2.462], [-10.634, 0.123, -1.775], [-7.596, 0.123, -1.775], [-4.557, 0.123, -1.775], [-1.519, 0.123, -1.775], [-12.153, 4.341, -1.445], [-9.115, 4.341, -1.445], [-6.076, 4.341, -1.445], [-3.038, 4.341, -1.445], [-10.634, 3.348, -1.156], [-7.596, 3.348, -1.156], [-4.557, 3.348, -1.156], [-1.519, 3.348, -1.156], [-12.153, 0.476, -0.616], [-9.115, 0.476, -0.616], [-6.076, 0.476, -0.616], [-3.038, 0.476, -0.616], [-10.634, 2.88, 0.616], [-7.596, 2.88, 0.616], [-4.557, 2.88, 0.616], [-1.519, 2.88, 0.616], [-12.153, 0.008, 1.156], [-9.115, 0.008, 1.156], [-6.076, 0.008, 1.156], [-3.038, 0.008, 1.156], [-12.153, 5.143, 1.445], [-9.115, 5.143, 1.445], [-6.076, 5.143, 1.445], [-3.038, 5.143, 1.445], [-12.153, 3.233, 1.775], [-9.115, 3.233, 1.775], [-6.076, 3.233, 1.775], [-3.038, 3.233, 1.775], [-12.153, 1.343, 2.462], [-9.115, 1.343, 2.462], [-6.076, 1.343, 2.462], [-3.038, 1.343, 2.462], [-10.634, 3.399, 3.178], [-7.596, 3.399, 3.178], [-4.557, 3.399, 3.178], [-1.519, 3.399, 3.178], [-10.634, 1.509, 3.866], [-7.596, 1.509, 3.866], [-4.557, 1.509, 3.866], [-1.519, 1.509, 3.866], [-12.153, 5.727, 4.196], [-9.115, 5.727, 4.196], [-6.076, 5.727, 4.196], [-3.038, 5.727, 4.196], [-10.634, 4.734, 4.484], [-7.596, 4.734, 4.484], [-4.557, 4.734, 4.484], [-1.519, 4.734, 4.484], [-12.144, 1.895, 5.025], [-9.121, 1.875, 5.048], [-6.079, 1.88, 5.035], [-3.037, 1.895, 5.029], [-10.624, 4.306, 6.306], [-7.603, 4.278, 6.279], [-4.571, 4.259, 6.257], [-1.508, 4.284, 6.284], [-12.144, 1.373, 6.756], [-3.044, 1.396, 6.775], [-6.08, 1.4, 6.79], [-9.103, 1.391, 6.803], [-1.519, 0.4, 7.03], [-7.592, 0.406, 7.106], [-4.56, 0.425, 7.116], [-10.628, 0.424, 7.18], [-3.064, 4.64, 7.38], [-6.084, 4.654, 7.402], [-12.138, 4.642, 7.435], [-9.096, 4.648, 7.453], [-12.122, 2.707, 8.092], [-6.083, 2.755, 8.093], [-3.064, 2.75, 8.094], [-9.101, 2.734, 8.134], [-4.587, 4.802, 8.805], [-1.468, 4.727, 8.862], [-7.602, 4.778, 8.879], [-10.642, 4.713, 8.997], [-1.547, 2.809, 9.336], [-10.601, 2.802, 9.404], [-4.634, 2.94, 9.464], [-7.529, 2.887, 9.485], [-1.56, 0.95, 9.603], [-7.559, 1.012, 9.753], [-4.59, 1.065, 9.84], [-10.51, 0.932, 9.921], [-1.526, 6.116, 10.111], [-4.605, 6.132, 10.172], [-7.592, 6.106, 10.253], [-10.455, 6.027, 10.405], [-3.103, 3.359, 10.686], [-12.222, 2.779, 10.731], [-6.09, 3.276, 10.782], [-9.049, 3.156, 10.817], [-3.067, 4.278, 11.727], [-12.153, 1.936, 11.873], [-8.94, 4.749, 12.044], [-9.07, 2.539, 12.085], [-10.428, 0.936, 12.251], [-6.352, 4.711, 12.204], [-5.837, 2.036, 12.222], [-4.207, 5.767, 12.37], [-1.846, 5.886, 12.374], [-1.226, 3.449, 12.452], [-6.135, 0.091, 12.547], [-1.606, 1.336, 12.699], [-7.993, 0.956, 12.669], [-3.345, 2.191, 12.704], [-12.192, 5.066, 12.767], [-10.899, 3.438, 12.846], [-7.694, 3.103, 13.7], [-4.632, 0.509, 13.801], [-3.098, 4.289, 13.899], [-10.668, 5.522, 13.936], [-12.207, 1.771, 13.949], [-6.501, 1.425, 14.049], [-4.99, 5.048, 14.118], [-10.999, 0.176, 14.217], [-1.945, 2.628, 14.211], [-9.492, 3.875, 14.194], [-8.266, 5.465, 14.339], [-5.242, 3.086, 14.295], [-9.771, 1.844, 14.405], [-2.221, 0.601, 14.492], [-12.807, 4.305, 14.561], [-6.434, 4.727, 15.569], [-3.441, 2.316, 15.592], [-1.884, 5.991, 15.638], [-10.96, 3.498, 15.641], [-7.927, 1.051, 15.554], [-9.724, 5.148, 15.824], [-6.686, 2.694, 15.664], [-3.72, 0.265, 15.835], [-2.194, 3.938, 15.838], [-11.245, 1.472, 15.825], [-8.509, 3.509, 16.038], [-5.532, 1.079, 16.016], [-4.02, 4.766, 16.088], [-0.964, 2.315, 16.119], [-11.57, 5.983, 16.134], [-8.272, 5.605, 17.236], [-5.268, 3.152, 17.239], [-2.233, 0.724, 17.258], [-12.855, 4.396, 17.266], [-9.789, 1.946, 17.252], [-8.582, 0.318, 17.527], [-7.088, 3.992, 17.535], [-4.085, 1.535, 17.51], [-2.558, 5.226, 17.548], [-11.646, 2.776, 17.558], [-10.392, 4.41, 17.765], [-7.357, 1.96, 17.713], [-5.857, 5.639, 17.743], [-2.844, 3.202, 17.762], [-11.936, 0.754, 17.774], [-8.56, 3.619, 18.941], [-5.533, 1.188, 18.962], [-4.036, 4.883, 18.991], [-0.999, 2.423, 18.948], [-11.611, 6.085, 18.912], [-11.901, 4.057, 19.17], [-8.834, 1.595, 19.133], [-7.331, 5.28, 19.163], [-4.304, 2.847, 19.188], [-1.29, 0.383, 19.137], [-10.691, 2.421, 19.434], [-9.158, 6.106, 19.435], [-6.141, 3.658, 19.441], [-3.106, 1.243, 19.463], [-1.6, 4.893, 19.445], [-10.417, 4.497, 20.571], [-7.377, 2.064, 20.614], [-5.902, 5.75, 20.624], [-2.858, 3.334, 20.663], [-12.003, 0.864, 20.567], [-12.257, 5.347, 20.827], [-9.213, 2.875, 20.881], [-6.179, 0.448, 20.938], [-4.702, 4.137, 20.897], [-1.723, 1.732, 21.01], [-12.576, 3.313, 21.09], [-9.468, 0.815, 21.043], [-8.003, 4.515, 21.105], [-4.904, 2.088, 21.128], [-3.538, 5.873, 21.162]]}, "structure_relaxed_in_r2scan": {"lattice_angstrom": [[-1.519, 6.128, 0.0], [-12.153, 0.0, 0.0], [-5.621, 1.837, 36.634]], "species": ["Ni", "Ni", "Ni", "Ni", "B", "B", "Ni", "B", "B", "B", "Ni", "Ni", "Ni", "Ni", "Ni", "Ni", "Ni", "B", "Ni", "B", "Ni", "Ni", "Ni", "Ni", "Ni", "B", "Ni", "B", "B", "B", "O", "O", "O", "O", "Ga", "Ga", "Ga", "Ga", "O", "O", "O", "O", "Ga", "Ga", "Ga", "Ga", "O", "O", "O", "O", "O", "O", "O", "O", "Ga", "Ga", "Ga", "Ga", "O", "O", "O", "O", "Ga", "Ga", "Ga", "Ga", "O", "O", "O", "O", "O", "O", "O", "O", "Ga", "Ga", "Ga", "Ga", "O", "O", "O", "O", "Ga", "Ga", "Ga", "Ga", "O", "O", "O", "O", "O", "O", "O", "O", "Ga", "Ga", "Ga", "Ga", "O", "O", "O", "O", "Ga", "Ga", "Ga", "Ga", "O", "O", "O", "O", "O", "O", "O", "O", "Ga", "Ga", "Ga", "Ga", "O", "O", "O", "O", "Ga", "Ga", "Ga", "Ga", "O", "O", "O", "O", "O", "O", "O", "O", "Ga", "Ga", "Ga", "Ga", "O", "O", "O", "O", "Ga", "Ga", "Ga", "Ga", "O", "O", "O", "O", "O", "O", "O", "O", "Ga", "Ga", "Ga", "Ga", "O", "O", "O", "O", "Ga", "Ga", "Ga", "Ga", "O", "O", "O", "O", "O", "O", "O", "O", "Ga", "Ga", "Ga", "Ga", "O", "O", "O", "O", "Ga", "Ga", "Ga", "Ga", "O", "O", "O", "O", "B", "B", "Ni", "B", "Ni", "Ni", "Ni", "Ni", "Ni", "Ni", "B", "B", "Ni", "Ni", "B", "Ni", "Ni", "Ni", "Ni", "Ni", "Ni", "B", "B", "B", "B", "B", "Ni", "Ni", "Ni", "Ni", "Ni", "Ni", "Ni", "Ni", "Ni", "Ni", "B", "B", "B", "B", "B", "Ni", "Ni", "Ni", "Ni", "Ni", "Ni", "Ni", "Ni", "Ni", "Ni", "B", "B", "B", "B", "B", "Ni", "Ni", "Ni", "Ni", "Ni", "Ni", "Ni", "Ni", "Ni", "Ni", "B", "B", "B", "B", "B", "Ni", "Ni", "Ni", "Ni", "Ni", "Ni", "Ni", "Ni", "Ni", "Ni", "B", "B", "B", "B", "B", "Ni", "Ni", "Ni", "Ni", "Ni"], "cartesian_positions_angstrom": [[-8.165, 3.173, -14.456], [-5.065, 0.598, -14.475], [-12.658, 1.919, -14.402], [-3.546, 4.288, -14.354], [-6.9, 4.716, -14.279], [-2.294, 5.922, -14.279], [-11.228, 5.664, -13.963], [-11.482, 3.562, -14.103], [-3.831, 2.21, -14.108], [-8.456, 1.163, -14.078], [-8.763, 5.652, -13.851], [-5.754, 2.941, -13.905], [-13.293, 4.365, -13.822], [-10.308, 1.954, -13.763], [-2.51, 0.597, -13.78], [-5.405, 5.066, -12.98], [-11.847, 0.383, -12.764], [-8.801, 2.557, -12.698], [-2.361, 2.662, -12.674], [-4.267, 3.406, -12.602], [-7.161, 1.585, -12.582], [-10.092, 4.079, -12.492], [-7.584, 4.174, -12.312], [-4.456, 1.422, -12.342], [-12.177, 2.97, -12.197], [-1.475, 1.024, -11.994], [-3.069, 4.853, -11.944], [-11.807, 5.254, -11.984], [-8.932, 5.523, -11.791], [-6.415, 5.458, -11.496], [-12.045, 6.063, -10.867], [-1.542, 0.341, -10.735], [-7.531, 0.264, -10.733], [-4.646, 0.254, -10.55], [-1.581, 3.391, -10.373], [-4.456, 3.404, -10.338], [-10.56, 3.363, -10.308], [-7.564, 3.395, -10.185], [-12.104, 2.338, -9.867], [-6.005, 2.441, -9.772], [-9.084, 2.333, -9.756], [-3.025, 2.377, -9.651], [-9.11, 0.466, -9.503], [-12.135, 0.486, -9.453], [-3.02, 0.541, -9.329], [-6.092, 0.605, -9.28], [-1.508, 4.722, -8.912], [-4.549, 4.758, -8.874], [-10.593, 4.709, -8.88], [-7.606, 4.743, -8.778], [-10.622, 0.61, -8.161], [-7.609, 0.653, -8.083], [-1.478, 0.625, -8.077], [-4.553, 0.65, -8.017], [-12.138, 4.822, -7.473], [-3.024, 4.836, -7.447], [-9.115, 4.836, -7.427], [-6.084, 4.849, -7.416], [-12.136, 2.93, -7.128], [-6.083, 2.956, -7.066], [-9.125, 2.946, -7.06], [-3.022, 2.965, -7.033], [-10.628, 1.937, -6.813], [-1.504, 1.978, -6.781], [-7.606, 1.983, -6.764], [-4.55, 2.012, -6.747], [-1.495, 5.182, -6.287], [-10.642, 5.203, -6.279], [-7.605, 5.214, -6.25], [-4.548, 5.188, -6.273], [-10.637, 1.484, -5.037], [-7.596, 1.482, -5.015], [-4.556, 1.486, -5.008], [-1.514, 1.484, -5.024], [-1.519, 4.751, -4.484], [-10.634, 4.751, -4.484], [-7.596, 4.751, -4.484], [-4.557, 4.751, -4.484], [-12.153, 3.757, -4.196], [-9.115, 3.757, -4.196], [-6.076, 3.757, -4.196], [-3.038, 3.757, -4.196], [-12.153, 1.848, -3.866], [-9.115, 1.848, -3.866], [-6.076, 1.848, -3.866], [-3.038, 1.848, -3.866], [-1.519, 6.085, -3.178], [-10.634, 6.085, -3.178], [-7.596, 6.085, -3.178], [-4.557, 6.085, -3.178], [-10.634, 2.013, -2.462], [-7.596, 2.013, -2.462], [-4.557, 2.013, -2.462], [-1.519, 2.013, -2.462], [-10.634, 0.123, -1.775], [-7.596, 0.123, -1.775], [-4.557, 0.123, -1.775], [-1.519, 0.123, -1.775], [-12.153, 4.341, -1.445], [-9.115, 4.341, -1.445], [-6.076, 4.341, -1.445], [-3.038, 4.341, -1.445], [-10.634, 3.348, -1.156], [-7.596, 3.348, -1.156], [-4.557, 3.348, -1.156], [-1.519, 3.348, -1.156], [-12.153, 0.476, -0.616], [-9.115, 0.476, -0.616], [-6.076, 0.476, -0.616], [-3.038, 0.476, -0.616], [-10.634, 2.88, 0.616], [-7.596, 2.88, 0.616], [-4.557, 2.88, 0.616], [-1.519, 2.88, 0.616], [-12.153, 0.008, 1.156], [-9.115, 0.008, 1.156], [-6.076, 0.008, 1.156], [-3.038, 0.008, 1.156], [-12.153, 5.143, 1.445], [-9.115, 5.143, 1.445], [-6.076, 5.143, 1.445], [-3.038, 5.143, 1.445], [-12.153, 3.233, 1.775], [-9.115, 3.233, 1.775], [-6.076, 3.233, 1.775], [-3.038, 3.233, 1.775], [-12.153, 1.343, 2.462], [-9.115, 1.343, 2.462], [-6.076, 1.343, 2.462], [-3.038, 1.343, 2.462], [-10.634, 3.399, 3.178], [-7.596, 3.399, 3.178], [-4.557, 3.399, 3.178], [-1.519, 3.399, 3.178], [-10.634, 1.509, 3.866], [-7.596, 1.509, 3.866], [-4.557, 1.509, 3.866], [-1.519, 1.509, 3.866], [-12.153, 5.727, 4.196], [-9.115, 5.727, 4.196], [-6.076, 5.727, 4.196], [-3.038, 5.727, 4.196], [-10.634, 4.734, 4.484], [-7.596, 4.734, 4.484], [-4.557, 4.734, 4.484], [-1.519, 4.734, 4.484], [-12.146, 1.873, 5.013], [-9.122, 1.859, 5.033], [-6.081, 1.865, 5.019], [-3.038, 1.875, 5.015], [-10.632, 4.298, 6.287], [-7.612, 4.268, 6.261], [-4.571, 4.252, 6.241], [-1.511, 4.282, 6.267], [-12.151, 1.366, 6.763], [-3.049, 1.387, 6.781], [-6.087, 1.393, 6.792], [-9.109, 1.383, 6.806], [-1.524, 0.388, 6.998], [-7.598, 0.392, 7.062], [-4.568, 0.408, 7.053], [-10.632, 0.41, 7.141], [-3.064, 4.633, 7.395], [-6.092, 4.642, 7.405], [-12.142, 4.628, 7.451], [-9.108, 4.636, 7.462], [-12.133, 2.696, 8.079], [-6.094, 2.748, 8.072], [-3.06, 2.744, 8.071], [-9.116, 2.719, 8.123], [-4.6, 4.804, 8.768], [-1.477, 4.734, 8.837], [-7.615, 4.776, 8.842], [-10.642, 4.707, 8.95], [-1.563, 2.8, 9.355], [-10.608, 2.791, 9.421], [-4.636, 2.943, 9.46], [-7.538, 2.881, 9.486], [-1.59, 0.931, 9.606], [-7.563, 1.003, 9.718], [-4.601, 1.065, 9.767], [-10.52, 0.913, 9.93], [-1.556, 6.101, 10.146], [-4.646, 6.114, 10.193], [-7.592, 6.109, 10.26], [-10.457, 6.026, 10.398], [-3.1, 3.421, 10.615], [-12.215, 2.773, 10.676], [-6.09, 3.273, 10.737], [-9.063, 3.148, 10.794], [-3.046, 4.244, 11.742], [-12.156, 1.998, 11.877], [-8.994, 4.818, 12.034], [-9.097, 2.589, 12.106], [-10.433, 0.964, 12.246], [-6.397, 4.796, 12.077], [-5.832, 2.09, 12.255], [-4.227, 5.768, 12.397], [-1.857, 5.897, 12.416], [-1.251, 3.465, 12.499], [-6.141, 0.142, 12.552], [-1.608, 1.359, 12.696], [-7.989, 0.996, 12.693], [-3.337, 2.208, 12.84], [-12.191, 5.076, 12.781], [-10.905, 3.464, 12.86], [-7.66, 3.16, 13.685], [-4.636, 0.503, 13.807], [-3.075, 4.327, 13.935], [-10.663, 5.547, 13.95], [-12.183, 1.787, 13.949], [-6.491, 1.459, 14.075], [-4.954, 5.093, 14.221], [-10.991, 0.191, 14.217], [-1.91, 2.653, 14.272], [-9.469, 3.899, 14.187], [-8.262, 5.501, 14.356], [-5.235, 3.12, 14.336], [-9.738, 1.86, 14.378], [-2.186, 0.61, 14.509], [-12.79, 4.314, 14.577], [-6.438, 4.736, 15.592], [-3.435, 2.311, 15.592], [-1.865, 5.993, 15.646], [-10.948, 3.496, 15.629], [-7.931, 1.064, 15.567], [-9.726, 5.147, 15.834], [-6.688, 2.706, 15.711], [-3.711, 0.258, 15.832], [-2.184, 3.938, 15.876], [-11.234, 1.475, 15.824], [-8.511, 3.507, 16.025], [-5.53, 1.078, 16.01], [-4.004, 4.765, 16.115], [-0.946, 2.309, 16.13], [-11.562, 5.986, 16.134], [-8.26, 5.599, 17.232], [-5.249, 3.145, 17.233], [-2.217, 0.717, 17.252], [-12.83, 4.396, 17.272], [-9.774, 1.943, 17.248], [-8.566, 0.31, 17.524], [-7.074, 3.976, 17.516], [-4.061, 1.524, 17.497], [-2.528, 5.217, 17.543], [-11.624, 2.77, 17.557], [-10.37, 4.393, 17.76], [-7.34, 1.952, 17.714], [-5.844, 5.628, 17.756], [-2.823, 3.185, 17.761], [-11.922, 0.746, 17.782], [-8.55, 3.599, 18.935], [-5.531, 1.18, 18.938], [-4.018, 4.866, 18.982], [-0.992, 2.413, 18.945], [-11.601, 6.067, 18.904], [-11.89, 4.039, 19.175], [-8.834, 1.574, 19.114], [-7.33, 5.266, 19.155], [-4.296, 2.827, 19.168], [-1.282, 0.371, 19.146], [-10.681, 2.399, 19.434], [-9.158, 6.077, 19.418], [-6.127, 3.638, 19.429], [-3.095, 1.221, 19.439], [-1.589, 4.873, 19.445], [-10.398, 4.475, 20.567], [-7.372, 2.035, 20.576], [-5.875, 5.728, 20.587], [-2.84, 3.308, 20.648], [-11.985, 0.834, 20.558], [-12.239, 5.31, 20.802], [-9.193, 2.848, 20.875], [-6.16, 0.413, 20.869], [-4.674, 4.113, 20.884], [-1.699, 1.696, 20.96], [-12.559, 3.271, 21.088], [-9.457, 0.784, 21.042], [-7.976, 4.488, 21.078], [-4.871, 2.045, 21.099], [-3.516, 5.85, 21.166]]}}, {"contact_face": "(211)", "contact_strains_percent": [0.5, -5.7], "area_angstrom2": 74.5, "formula": "B37Ga64Ni72O96", "electron_barrier_eV": 0.73, "hole_barrier_eV": 3.46, "interface_energy_J_per_m2": 1.87, "rough_electron_barriers_at_the_semiconductors_upper_and_lower_faces_from_the_field_in_its_middle_eV": [0.54, 0.92], "k_mesh": [4, 4, 1], "largest_force_eV_per_angstrom": 0.043, "relaxation_settled": true, "thickest_mixed_layer_angstrom": 0.0, "contact_atoms": 109, "contact_atoms_over_3.6_angstrom_from_the_semiconductors": 70, "structure_from_the_learned_potential": {"lattice_angstrom": [[-4.557, 6.128, 0.0], [-7.596, -6.128, 0.0], [1.876, -0.278, 35.399]], "species": ["B", "B", "B", "Ni", "Ni", "Ni", "Ni", "Ni", "Ni", "Ni", "Ni", "Ni", "Ni", "Ni", "Ni", "B", "B", "B", "B", "B", "B", "Ni", "Ni", "Ni", "Ni", "Ni", "Ni", "Ni", "Ni", "Ni", "Ni", "Ni", "Ni", "B", "B", "B", "O", "O", "O", "O", "Ga", "Ga", "Ga", "Ga", "O", "O", "O", "O", "Ga", "Ga", "Ga", "Ga", "O", "O", "O", "O", "O", "O", "O", "O", "Ga", "Ga", "Ga", "Ga", "O", "O", "O", "O", "Ga", "Ga", "Ga", "Ga", "O", "O", "O", "O", "O", "O", "O", "O", "Ga", "Ga", "Ga", "Ga", "O", "O", "O", "O", "Ga", "Ga", "Ga", "Ga", "O", "O", "O", "O", "O", "O", "O", "O", "Ga", "Ga", "Ga", "Ga", "O", "O", "O", "O", "Ga", "Ga", "Ga", "Ga", "O", "O", "O", "O", "O", "O", "O", "O", "Ga", "Ga", "Ga", "Ga", "O", "O", "O", "O", "Ga", "Ga", "Ga", "Ga", "O", "O", "O", "O", "O", "O", "O", "O", "Ga", "Ga", "Ga", "Ga", "O", "O", "O", "O", "Ga", "Ga", "Ga", "Ga", "O", "O", "O", "O", "O", "O", "O", "O", "Ga", "Ga", "Ga", "Ga", "O", "O", "O", "O", "Ga", "Ga", "Ga", "Ga", "O", "O", "O", "O", "O", "O", "O", "O", "Ga", "Ga", "Ga", "Ga", "O", "O", "O", "O", "Ga", "Ga", "Ga", "Ga", "O", "O", "O", "O", "B", "B", "B", "B", "Ni", "Ni", "Ni", "Ni", "Ni", "Ni", "Ni", "Ni", "Ni", "Ni", "Ni", "Ni", "B", "B", "B", "B", "B", "B", "Ni", "Ni", "Ni", "Ni", "Ni", "Ni", "Ni", "Ni", "Ni", "Ni", "Ni", "Ni", "B", "B", "B", "B", "B", "B", "Ni", "Ni", "Ni", "Ni", "Ni", "Ni", "Ni", "Ni", "Ni", "Ni", "Ni", "Ni", "B", "B", "B", "B", "B", "B", "Ni", "Ni", "Ni", "Ni", "Ni", "Ni", "Ni", "Ni", "Ni", "Ni", "Ni", "Ni", "B", "B", "B"], "cartesian_positions_angstrom": [[-5.043, 2.262, -15.151], [-8.564, -3.832, -15.121], [-9.07, 2.312, -15.096], [-11.293, -0.476, -15.023], [-3.187, -0.468, -15.014], [-7.234, -0.469, -14.987], [-2.982, 2.069, -14.68], [-5.838, 4.071, -14.651], [-5.339, -2.026, -14.634], [-6.571, -4.093, -14.597], [-9.355, -2.006, -14.587], [-7.046, 1.988, -14.576], [-9.206, 0.461, -14.268], [-1.098, 0.441, -14.212], [-5.163, 0.413, -14.152], [-3.822, 3.831, -14.127], [-3.378, -2.314, -14.084], [-7.438, -2.272, -14.072], [-10.334, -0.857, -13.257], [-2.281, -0.923, -13.183], [-6.336, -0.929, -13.156], [-8.918, 2.379, -13.005], [-4.865, 2.424, -13.026], [-8.531, -3.703, -12.959], [-3.002, 0.853, -12.744], [-4.817, 4.835, -12.567], [-6.66, -5.263, -12.557], [-4.263, -1.314, -12.481], [-6.346, -2.747, -12.476], [-6.838, 3.4, -12.438], [-6.962, 0.816, -12.431], [-8.348, -1.206, -12.346], [-2.864, 3.514, -12.195], [-4.904, 0.693, -12.013], [-1.104, 0.617, -11.987], [-10.649, -0.808, -11.535], [-7.631, 0.157, -10.752], [-4.646, 0.202, -10.752], [-1.41, 0.304, -10.687], [-10.62, 0.182, -10.61], [-4.592, 3.41, -10.336], [-9.043, -2.745, -10.269], [-7.633, 3.399, -10.264], [-6.06, -2.754, -10.205], [-3.046, 2.368, -9.882], [-6.084, 2.396, -9.803], [-9.103, 2.371, -9.765], [-7.577, -3.742, -9.701], [-6.151, 0.489, -9.456], [-9.036, 0.498, -9.437], [-3.045, 0.532, -9.411], [-7.591, -5.6, -9.298], [-3.045, -1.367, -8.929], [-4.57, 4.714, -8.886], [-9.098, -1.424, -8.87], [-6.067, -1.41, -8.862], [-4.572, 0.633, -8.131], [-7.589, 0.621, -8.08], [-10.607, 0.619, -8.072], [-1.54, 0.629, -8.073], [-10.625, -1.305, -7.436], [-4.569, -1.276, -7.431], [-6.075, 4.824, -7.43], [-7.596, -1.304, -7.415], [-3.042, 2.926, -7.137], [-6.084, 2.94, -7.113], [-4.556, -3.174, -7.098], [-7.589, -3.192, -7.065], [-4.566, 1.961, -6.795], [-7.6, 1.973, -6.773], [-6.063, -4.164, -6.765], [-1.523, 1.978, -6.759], [-6.078, -0.915, -6.275], [-3.041, -0.933, -6.291], [-4.554, 5.19, -6.286], [-9.116, -0.941, -6.277], [-1.522, 1.465, -5.021], [-6.073, -4.663, -5.02], [-7.597, 1.472, -5.027], [-4.557, 1.478, -5.039], [-6.076, -1.377, -4.484], [-3.038, -1.377, -4.484], [-4.557, 4.751, -4.484], [-9.115, -1.377, -4.484], [-6.076, 3.757, -4.196], [-3.038, 3.757, -4.196], [-7.596, -2.371, -4.196], [-4.557, -2.371, -4.196], [-6.076, 1.848, -3.866], [-3.038, 1.848, -3.866], [-7.596, -4.28, -3.866], [-9.115, 1.848, -3.866], [-6.076, -0.043, -3.178], [-3.038, -0.043, -3.178], [-4.557, 6.085, -3.178], [-9.115, -0.043, -3.178], [-1.519, 2.013, -2.462], [-6.076, -4.115, -2.462], [-7.596, 2.013, -2.462], [-4.557, 2.013, -2.462], [-1.519, 0.123, -1.775], [-10.634, 0.123, -1.775], [-7.596, 0.123, -1.775], [-4.557, 0.123, -1.775], [-6.076, 4.341, -1.445], [-10.634, -1.787, -1.445], [-7.596, -1.787, -1.445], [-4.557, -1.787, -1.445], [-9.115, -2.78, -1.156], [-6.076, -2.78, -1.156], [-7.596, 3.348, -1.156], [-4.557, 3.348, -1.156], [-6.076, 0.476, -0.616], [-3.038, 0.476, -0.616], [-7.596, -5.652, -0.616], [-9.115, 0.476, -0.616], [-9.115, -3.248, 0.616], [-6.076, -3.248, 0.616], [-7.596, 2.88, 0.616], [-4.557, 2.88, 0.616], [-6.076, 0.008, 1.156], [-3.038, 0.008, 1.156], [-7.596, -6.119, 1.156], [-9.115, 0.008, 1.156], [-1.519, -0.985, 1.445], [-10.634, -0.985, 1.445], [-7.596, -0.985, 1.445], [-4.557, -0.985, 1.445], [-6.076, 3.233, 1.775], [-3.038, 3.233, 1.775], [-7.596, -2.894, 1.775], [-4.557, -2.894, 1.775], [-6.076, 1.343, 2.462], [-3.038, 1.343, 2.462], [-7.596, -4.785, 2.462], [-9.115, 1.343, 2.462], [-9.115, -2.729, 3.178], [-6.076, -2.729, 3.178], [-7.596, 3.399, 3.178], [-4.557, 3.399, 3.178], [-1.519, 1.509, 3.866], [-6.076, -4.619, 3.866], [-7.596, 1.509, 3.866], [-4.557, 1.509, 3.866], [-1.519, -0.401, 4.196], [-10.634, -0.401, 4.196], [-7.596, -0.401, 4.196], [-4.557, -0.401, 4.196], [-9.115, -1.394, 4.484], [-6.076, -1.394, 4.484], [-3.038, -1.394, 4.484], [-4.557, 4.734, 4.484], [-6.077, 1.885, 5.031], [-3.036, 1.889, 5.022], [-7.598, -4.232, 5.022], [-9.112, 1.894, 5.029], [-9.113, -1.824, 6.296], [-6.078, -1.826, 6.295], [-3.039, -1.815, 6.3], [-4.556, 4.28, 6.274], [-3.033, 1.371, 6.753], [-7.597, -4.737, 6.759], [-6.079, 1.365, 6.767], [-9.11, 1.391, 6.772], [-10.635, 0.427, 7.083], [-4.551, 0.413, 7.104], [-7.6, 0.418, 7.12], [-1.515, 0.422, 7.122], [-10.639, -1.455, 7.426], [-6.07, 4.651, 7.429], [-7.594, -1.461, 7.452], [-4.561, -1.472, 7.452], [-3.033, 2.722, 8.065], [-7.594, -3.397, 8.078], [-6.094, 2.711, 8.086], [-4.532, -3.394, 8.089], [-4.584, 4.761, 8.827], [-6.053, -1.378, 8.917], [-9.122, -1.36, 8.935], [-3.0, -1.412, 8.959], [-4.575, 2.779, 9.299], [-9.118, -3.28, 9.35], [-6.052, -3.307, 9.355], [-7.59, 2.823, 9.442], [-10.607, 0.962, 9.741], [-4.54, 0.921, 9.757], [-7.56, 0.976, 9.821], [-1.522, 1.014, 9.828], [-4.559, 6.112, 10.202], [-3.004, -0.04, 10.308], [-6.032, -0.051, 10.362], [-9.11, -0.004, 10.372], [-3.143, 3.196, 10.62], [-7.596, -2.99, 10.65], [-4.604, -3.095, 10.736], [-5.912, 3.059, 10.765], [-3.323, 4.165, 11.557], [-7.53, -2.101, 11.664], [-5.653, 2.506, 12.002], [-4.804, -3.537, 12.03], [-7.544, -0.278, 12.291], [-11.526, -0.309, 12.4], [-3.491, 2.329, 12.525], [-3.533, -0.189, 12.543], [-6.809, -3.788, 12.635], [-5.593, -1.632, 12.662], [-6.14, 4.481, 12.636], [-7.456, 2.36, 12.817], [-9.51, -1.668, 12.824], [-5.529, 0.82, 13.015], [-9.444, 0.831, 13.031], [-1.391, 0.815, 13.085], [-3.559, -1.986, 13.288], [-4.046, 4.074, 13.294], [-7.555, -2.056, 13.416], [-6.528, -0.592, 14.223], [-2.418, -0.58, 14.196], [-10.505, -0.546, 14.275], [-5.222, 2.773, 14.292], [-4.725, -3.34, 14.347], [-8.727, -3.38, 14.42], [-3.296, 1.236, 14.663], [-6.835, -4.926, 14.694], [-4.991, 5.251, 14.703], [-4.529, -0.833, 14.735], [-7.344, 1.198, 14.782], [-8.522, -0.834, 14.807], [-3.116, 3.704, 15.099], [-7.185, 3.701, 15.115], [-6.654, -2.419, 15.182], [-1.285, 0.901, 15.192], [-9.396, 0.933, 15.228], [-5.321, 0.949, 15.241], [-7.793, -3.819, 16.22], [-4.256, 2.325, 16.177], [-8.31, 2.331, 16.221], [-2.376, -0.445, 16.353], [-6.418, -0.434, 16.416], [-10.487, -0.457, 16.4], [-2.227, 2.041, 16.708], [-6.257, 2.064, 16.74], [-5.768, -4.081, 16.73], [-5.042, 4.109, 16.758], [-4.541, -2.022, 16.775], [-8.593, -2.04, 16.801], [-0.317, 0.494, 17.094], [-4.349, 0.503, 17.095], [-8.418, 0.503, 17.113], [-7.066, 3.842, 17.268], [-6.55, -2.282, 17.308], [-3.028, 3.82, 17.265], [-1.42, -0.889, 18.227], [-5.457, -0.873, 18.249], [-9.518, -0.887, 18.235], [-8.168, 2.459, 18.416], [-7.656, -3.68, 18.409], [-4.128, 2.451, 18.402], [-3.436, -1.152, 18.733], [-7.488, -1.144, 18.748], [-3.944, 4.978, 18.728], [-6.258, 0.908, 18.796], [-10.309, 0.901, 18.792], [-2.22, 0.895, 18.771], [-6.1, 3.399, 19.138], [-5.596, -2.72, 19.138], [-9.655, -2.729, 19.105], [-8.278, 0.642, 19.313], [-7.772, -5.511, 19.285], [-4.226, 0.622, 19.316]]}, "structure_relaxed_in_r2scan": {"lattice_angstrom": [[-4.557, 6.128, 0.0], [-7.596, -6.128, 0.0], [1.839, -0.299, 35.4]], "species": ["B", "B", "B", "Ni", "Ni", "Ni", "Ni", "Ni", "Ni", "Ni", "Ni", "Ni", "Ni", "Ni", "Ni", "B", "B", "B", "B", "B", "B", "Ni", "Ni", "Ni", "Ni", "Ni", "Ni", "Ni", "Ni", "Ni", "Ni", "Ni", "Ni", "B", "B", "B", "O", "O", "O", "O", "Ga", "Ga", "Ga", "Ga", "O", "O", "O", "O", "Ga", "Ga", "Ga", "Ga", "O", "O", "O", "O", "O", "O", "O", "O", "Ga", "Ga", "Ga", "Ga", "O", "O", "O", "O", "Ga", "Ga", "Ga", "Ga", "O", "O", "O", "O", "O", "O", "O", "O", "Ga", "Ga", "Ga", "Ga", "O", "O", "O", "O", "Ga", "Ga", "Ga", "Ga", "O", "O", "O", "O", "O", "O", "O", "O", "Ga", "Ga", "Ga", "Ga", "O", "O", "O", "O", "Ga", "Ga", "Ga", "Ga", "O", "O", "O", "O", "O", "O", "O", "O", "Ga", "Ga", "Ga", "Ga", "O", "O", "O", "O", "Ga", "Ga", "Ga", "Ga", "O", "O", "O", "O", "O", "O", "O", "O", "Ga", "Ga", "Ga", "Ga", "O", "O", "O", "O", "Ga", "Ga", "Ga", "Ga", "O", "O", "O", "O", "O", "O", "O", "O", "Ga", "Ga", "Ga", "Ga", "O", "O", "O", "O", "Ga", "Ga", "Ga", "Ga", "O", "O", "O", "O", "O", "O", "O", "O", "Ga", "Ga", "Ga", "Ga", "O", "O", "O", "O", "Ga", "Ga", "Ga", "Ga", "O", "O", "O", "O", "B", "B", "B", "B", "Ni", "Ni", "Ni", "Ni", "Ni", "Ni", "Ni", "Ni", "Ni", "Ni", "Ni", "Ni", "B", "B", "B", "B", "B", "B", "Ni", "Ni", "Ni", "Ni", "Ni", "Ni", "Ni", "Ni", "Ni", "Ni", "Ni", "Ni", "B", "B", "B", "B", "B", "B", "Ni", "Ni", "Ni", "Ni", "Ni", "Ni", "Ni", "Ni", "Ni", "Ni", "Ni", "Ni", "B", "B", "B", "B", "B", "B", "Ni", "Ni", "Ni", "Ni", "Ni", "Ni", "Ni", "Ni", "Ni", "Ni", "Ni", "Ni", "B", "B", "B"], "cartesian_positions_angstrom": [[-5.026, 2.273, -15.139], [-8.549, -3.836, -15.132], [-9.053, 2.311, -15.12], [-11.287, -0.484, -15.017], [-3.186, -0.486, -14.994], [-7.231, -0.478, -14.988], [-2.98, 2.05, -14.68], [-5.845, 4.07, -14.641], [-5.332, -2.033, -14.649], [-6.548, -4.099, -14.632], [-9.367, -2.027, -14.613], [-7.032, 1.979, -14.579], [-9.2, 0.456, -14.285], [-1.098, 0.439, -14.242], [-5.16, 0.411, -14.173], [-3.843, 3.799, -14.155], [-3.372, -2.346, -14.114], [-7.43, -2.304, -14.111], [-10.285, -0.862, -13.259], [-2.237, -0.927, -13.152], [-6.31, -0.954, -13.156], [-8.907, 2.355, -13.018], [-4.869, 2.395, -13.011], [-8.515, -3.733, -12.974], [-3.009, 0.834, -12.748], [-4.828, 4.778, -12.537], [-6.685, -5.327, -12.644], [-4.258, -1.334, -12.526], [-6.338, -2.782, -12.481], [-6.853, 3.39, -12.425], [-6.934, 0.782, -12.439], [-8.321, -1.257, -12.454], [-2.84, 3.504, -12.231], [-4.9, 0.645, -12.0], [-1.14, 0.512, -12.01], [-10.688, -0.81, -11.557], [-7.594, 0.195, -10.705], [-4.639, 0.217, -10.709], [-1.416, 0.312, -10.668], [-10.613, 0.136, -10.584], [-4.589, 3.407, -10.344], [-9.073, -2.757, -10.271], [-7.65, 3.396, -10.264], [-6.075, -2.732, -10.205], [-3.06, 2.389, -9.8], [-6.087, 2.425, -9.772], [-9.126, 2.384, -9.73], [-7.585, -3.733, -9.702], [-6.148, 0.519, -9.445], [-9.029, 0.506, -9.457], [-3.049, 0.539, -9.426], [-7.586, -5.59, -9.315], [-3.052, -1.359, -8.9], [-4.573, 4.722, -8.859], [-9.094, -1.421, -8.848], [-6.07, -1.399, -8.83], [-4.571, 0.648, -8.106], [-7.594, 0.638, -8.059], [-10.615, 0.632, -8.062], [-1.536, 0.641, -8.067], [-10.626, -1.286, -7.447], [-4.568, -1.258, -7.437], [-6.073, 4.841, -7.443], [-7.597, -1.288, -7.427], [-3.04, 2.955, -7.076], [-6.084, 2.961, -7.068], [-4.557, -3.152, -7.054], [-7.59, -3.174, -7.034], [-4.564, 1.98, -6.796], [-7.602, 1.988, -6.773], [-6.065, -4.15, -6.773], [-1.522, 1.986, -6.767], [-6.079, -0.909, -6.259], [-3.039, -0.926, -6.275], [-4.556, 5.199, -6.269], [-9.115, -0.931, -6.264], [-1.521, 1.483, -5.012], [-6.074, -4.643, -5.012], [-7.597, 1.49, -5.014], [-4.558, 1.496, -5.026], [-6.076, -1.377, -4.484], [-3.038, -1.377, -4.484], [-4.557, 4.751, -4.484], [-9.115, -1.377, -4.484], [-6.076, 3.757, -4.196], [-3.038, 3.757, -4.196], [-7.596, -2.371, -4.196], [-4.557, -2.371, -4.196], [-6.076, 1.848, -3.866], [-3.038, 1.848, -3.866], [-7.596, -4.28, -3.866], [-9.115, 1.848, -3.866], [-6.076, -0.043, -3.178], [-3.038, -0.043, -3.178], [-4.557, 6.085, -3.178], [-9.115, -0.043, -3.178], [-1.519, 2.013, -2.462], [-6.076, -4.115, -2.462], [-7.596, 2.013, -2.462], [-4.557, 2.013, -2.462], [-1.519, 0.123, -1.775], [-10.634, 0.123, -1.775], [-7.596, 0.123, -1.775], [-4.557, 0.123, -1.775], [-6.076, 4.341, -1.445], [-10.634, -1.787, -1.445], [-7.596, -1.787, -1.445], [-4.557, -1.787, -1.445], [-9.115, -2.78, -1.156], [-6.076, -2.78, -1.156], [-7.596, 3.348, -1.156], [-4.557, 3.348, -1.156], [-6.076, 0.476, -0.616], [-3.038, 0.476, -0.616], [-7.596, -5.652, -0.616], [-9.115, 0.476, -0.616], [-9.115, -3.248, 0.616], [-6.076, -3.248, 0.616], [-7.596, 2.88, 0.616], [-4.557, 2.88, 0.616], [-6.076, 0.008, 1.156], [-3.038, 0.008, 1.156], [-7.596, -6.119, 1.156], [-9.115, 0.008, 1.156], [-1.519, -0.985, 1.445], [-10.634, -0.985, 1.445], [-7.596, -0.985, 1.445], [-4.557, -0.985, 1.445], [-6.076, 3.233, 1.775], [-3.038, 3.233, 1.775], [-7.596, -2.894, 1.775], [-4.557, -2.894, 1.775], [-6.076, 1.343, 2.462], [-3.038, 1.343, 2.462], [-7.596, -4.785, 2.462], [-9.115, 1.343, 2.462], [-9.115, -2.729, 3.178], [-6.076, -2.729, 3.178], [-7.596, 3.399, 3.178], [-4.557, 3.399, 3.178], [-1.519, 1.509, 3.866], [-6.076, -4.619, 3.866], [-7.596, 1.509, 3.866], [-4.557, 1.509, 3.866], [-1.519, -0.401, 4.196], [-10.634, -0.401, 4.196], [-7.596, -0.401, 4.196], [-4.557, -0.401, 4.196], [-9.115, -1.394, 4.484], [-6.076, -1.394, 4.484], [-3.038, -1.394, 4.484], [-4.557, 4.734, 4.484], [-6.076, 1.868, 5.02], [-3.036, 1.872, 5.012], [-7.598, -4.251, 5.011], [-9.112, 1.876, 5.019], [-9.112, -1.834, 6.278], [-6.074, -1.835, 6.278], [-3.036, -1.826, 6.284], [-4.553, 4.275, 6.258], [-3.032, 1.367, 6.76], [-7.597, -4.744, 6.765], [-6.077, 1.356, 6.772], [-9.108, 1.385, 6.779], [-10.634, 0.416, 7.049], [-4.548, 0.397, 7.062], [-7.599, 0.397, 7.062], [-1.515, 0.406, 7.076], [-10.634, -1.462, 7.436], [-6.069, 4.638, 7.436], [-7.59, -1.474, 7.46], [-4.557, -1.484, 7.464], [-3.033, 2.717, 8.056], [-7.59, -3.406, 8.066], [-6.082, 2.704, 8.068], [-4.531, -3.405, 8.082], [-4.58, 4.761, 8.802], [-6.042, -1.38, 8.884], [-9.123, -1.357, 8.892], [-2.998, -1.416, 8.928], [-4.57, 2.766, 9.3], [-9.116, -3.27, 9.366], [-6.048, -3.316, 9.368], [-7.58, 2.82, 9.462], [-10.601, 0.948, 9.735], [-4.533, 0.908, 9.732], [-7.547, 0.963, 9.75], [-1.518, 1.017, 9.792], [-4.558, 6.108, 10.21], [-2.996, -0.038, 10.315], [-6.036, -0.045, 10.373], [-9.085, 0.013, 10.381], [-3.152, 3.232, 10.602], [-7.594, -2.946, 10.596], [-4.594, -3.114, 10.717], [-5.918, 3.034, 10.727], [-3.342, 4.191, 11.56], [-7.478, -2.146, 11.683], [-5.662, 2.524, 11.993], [-4.779, -3.46, 12.058], [-7.565, -0.295, 12.279], [-11.52, -0.27, 12.408], [-3.543, 2.363, 12.552], [-3.534, -0.174, 12.539], [-6.746, -3.748, 12.746], [-5.599, -1.594, 12.635], [-6.158, 4.502, 12.664], [-7.457, 2.374, 12.817], [-9.523, -1.661, 12.819], [-5.544, 0.826, 13.024], [-9.434, 0.84, 13.066], [-1.4, 0.833, 13.095], [-3.607, -1.992, 13.259], [-4.048, 4.114, 13.303], [-7.59, -2.06, 13.416], [-6.518, -0.572, 14.248], [-2.416, -0.561, 14.217], [-10.514, -0.559, 14.281], [-5.216, 2.773, 14.3], [-4.726, -3.345, 14.381], [-8.727, -3.38, 14.434], [-3.305, 1.227, 14.673], [-6.85, -4.948, 14.737], [-5.001, 5.243, 14.719], [-4.528, -0.849, 14.725], [-7.362, 1.196, 14.781], [-8.52, -0.841, 14.804], [-3.116, 3.695, 15.104], [-7.183, 3.708, 15.091], [-6.658, -2.424, 15.174], [-1.297, 0.897, 15.209], [-9.404, 0.919, 15.253], [-5.337, 0.932, 15.226], [-7.797, -3.828, 16.24], [-4.251, 2.325, 16.187], [-8.303, 2.331, 16.231], [-2.39, -0.458, 16.363], [-6.427, -0.444, 16.417], [-10.496, -0.474, 16.412], [-2.239, 2.022, 16.719], [-6.26, 2.047, 16.724], [-5.773, -4.086, 16.737], [-5.061, 4.096, 16.767], [-4.555, -2.025, 16.763], [-8.613, -2.051, 16.794], [-0.33, 0.48, 17.106], [-4.362, 0.497, 17.088], [-8.425, 0.49, 17.111], [-7.088, 3.816, 17.252], [-6.571, -2.299, 17.297], [-3.05, 3.797, 17.264], [-1.422, -0.898, 18.238], [-5.463, -0.884, 18.248], [-9.522, -0.901, 18.246], [-8.182, 2.442, 18.408], [-7.678, -3.694, 18.416], [-4.144, 2.421, 18.413], [-3.447, -1.178, 18.723], [-7.497, -1.167, 18.745], [-3.958, 4.946, 18.737], [-6.277, 0.892, 18.791], [-10.341, 0.873, 18.782], [-2.252, 0.872, 18.786], [-6.116, 3.38, 19.129], [-5.61, -2.74, 19.125], [-9.676, -2.751, 19.108], [-8.315, 0.608, 19.281], [-7.806, -5.541, 19.277], [-4.261, 0.585, 19.305]]}}, {"contact_face": "(211)", "contact_strains_percent": [0.5, -5.7], "area_angstrom2": 74.5, "formula": "B36Ga64Ni72O96", "electron_barrier_eV": 0.98, "hole_barrier_eV": 3.21, "interface_energy_J_per_m2": 1.86, "k_mesh": [4, 4, 1], "largest_force_eV_per_angstrom": 0.064, "relaxation_settled": true, "thickest_mixed_layer_angstrom": 0.0, "contact_atoms": 108, "contact_atoms_over_3.6_angstrom_from_the_semiconductors": 72, "structure_from_the_learned_potential": {"lattice_angstrom": [[-4.557, 6.128, 0.0], [-7.596, -6.128, 0.0], [-0.522, -1.981, 35.674]], "species": ["B", "B", "B", "Ni", "Ni", "Ni", "Ni", "Ni", "Ni", "Ni", "Ni", "Ni", "Ni", "Ni", "Ni", "B", "B", "B", "B", "B", "B", "Ni", "Ni", "Ni", "Ni", "Ni", "Ni", "Ni", "Ni", "Ni", "Ni", "Ni", "Ni", "B", "B", "B", "O", "O", "O", "O", "Ga", "Ga", "Ga", "Ga", "O", "O", "O", "O", "Ga", "Ga", "Ga", "Ga", "O", "O", "O", "O", "O", "O", "O", "O", "Ga", "Ga", "Ga", "Ga", "O", "O", "O", "O", "Ga", "Ga", "Ga", "Ga", "O", "O", "O", "O", "O", "O", "O", "O", "Ga", "Ga", "Ga", "Ga", "O", "O", "O", "O", "Ga", "Ga", "Ga", "Ga", "O", "O", "O", "O", "O", "O", "O", "O", "Ga", "Ga", "Ga", "Ga", "O", "O", "O", "O", "Ga", "Ga", "Ga", "Ga", "O", "O", "O", "O", "O", "O", "O", "O", "Ga", "Ga", "Ga", "Ga", "O", "O", "O", "O", "Ga", "Ga", "Ga", "Ga", "O", "O", "O", "O", "O", "O", "O", "O", "Ga", "Ga", "Ga", "Ga", "O", "O", "O", "O", "Ga", "Ga", "Ga", "Ga", "O", "O", "O", "O", "O", "O", "O", "O", "Ga", "Ga", "Ga", "Ga", "O", "O", "O", "O", "Ga", "Ga", "Ga", "Ga", "O", "O", "O", "O", "O", "O", "O", "O", "Ga", "Ga", "Ga", "Ga", "O", "O", "O", "O", "Ga", "Ga", "Ga", "Ga", "O", "O", "O", "O", "B", "B", "B", "Ni", "Ni", "Ni", "Ni", "Ni", "Ni", "Ni", "Ni", "Ni", "Ni", "Ni", "Ni", "B", "B", "B", "B", "B", "B", "Ni", "Ni", "Ni", "Ni", "Ni", "Ni", "Ni", "Ni", "Ni", "Ni", "Ni", "Ni", "B", "B", "B", "B", "B", "B", "Ni", "Ni", "Ni", "Ni", "Ni", "Ni", "Ni", "Ni", "Ni", "Ni", "Ni", "Ni", "B", "B", "B", "B", "B", "B", "Ni", "Ni", "Ni", "Ni", "Ni", "Ni", "Ni", "Ni", "Ni", "Ni", "Ni", "Ni", "B", "B", "B"], "cartesian_positions_angstrom": [[-7.373, -0.93, -15.399], [-3.351, -0.916, -15.319], [-11.492, -0.957, -15.282], [-9.254, 1.853, -15.229], [-8.759, -4.302, -15.171], [-5.18, 1.86, -15.148], [-9.438, -0.708, -14.923], [-7.092, 3.428, -14.831], [-6.577, -2.724, -14.822], [-3.054, 3.395, -14.776], [-5.356, -0.654, -14.794], [-1.334, -0.625, -14.717], [-7.282, 0.916, -14.583], [-6.763, -5.219, -14.519], [-3.233, 0.892, -14.386], [-8.61, -2.508, -14.274], [-4.528, -2.487, -14.273], [-5.059, 3.699, -14.213], [-5.634, -3.887, -13.37], [-6.121, 2.409, -13.348], [-2.102, 2.216, -13.307], [-7.557, -1.062, -13.306], [-3.469, -1.123, -13.152], [-4.076, 5.159, -13.139], [-9.399, 0.499, -12.978], [-7.682, -3.57, -12.801], [-4.13, 2.599, -12.755], [-5.781, 0.582, -12.774], [-8.071, 2.486, -12.744], [-1.593, 0.483, -12.523], [-5.61, -2.048, -12.54], [-9.649, -2.031, -12.526], [-6.065, 4.058, -12.273], [-7.716, 0.416, -11.923], [-10.456, -0.496, -11.641], [-4.592, -0.661, -11.658], [-1.509, 0.183, -10.704], [-7.612, 0.244, -10.597], [-4.562, 0.153, -10.617], [-10.63, 0.178, -10.53], [-4.617, 3.39, -10.314], [-9.147, -2.689, -10.315], [-6.051, -2.698, -10.314], [-7.538, 3.362, -10.304], [-7.598, -3.71, -9.972], [-3.074, 2.396, -9.901], [-9.101, 2.409, -9.832], [-6.067, 2.334, -9.741], [-2.968, 0.518, -9.467], [-7.671, -5.598, -9.46], [-6.079, 0.508, -9.311], [-9.116, 0.571, -9.298], [-4.568, 4.705, -8.897], [-3.028, -1.428, -8.906], [-9.107, -1.403, -8.866], [-6.094, -1.408, -8.868], [-1.518, 0.639, -8.098], [-4.522, 0.616, -8.086], [-10.667, 0.646, -8.078], [-7.603, 0.632, -8.034], [-10.65, -1.299, -7.452], [-6.071, 4.817, -7.456], [-4.542, -1.302, -7.445], [-7.606, -1.314, -7.42], [-7.602, -3.204, -7.139], [-3.039, 2.932, -7.128], [-4.562, -3.194, -7.109], [-6.067, 2.932, -7.083], [-4.547, 1.957, -6.778], [-1.525, 1.968, -6.776], [-6.085, -4.157, -6.765], [-7.594, 1.993, -6.745], [-6.072, -0.948, -6.284], [-3.028, -0.949, -6.288], [-4.562, 5.192, -6.286], [-9.129, -0.943, -6.28], [-1.519, 1.475, -5.028], [-6.078, -4.653, -5.021], [-7.598, 1.465, -5.013], [-4.555, 1.467, -5.025], [-6.076, -1.377, -4.484], [-3.038, -1.377, -4.484], [-4.557, 4.751, -4.484], [-9.115, -1.377, -4.484], [-6.076, 3.757, -4.196], [-3.038, 3.757, -4.196], [-7.596, -2.371, -4.196], [-4.557, -2.371, -4.196], [-6.076, 1.848, -3.866], [-3.038, 1.848, -3.866], [-7.596, -4.28, -3.866], [-9.115, 1.848, -3.866], [-6.076, -0.043, -3.178], [-3.038, -0.043, -3.178], [-4.557, 6.085, -3.178], [-9.115, -0.043, -3.178], [-1.519, 2.013, -2.462], [-6.076, -4.115, -2.462], [-7.596, 2.013, -2.462], [-4.557, 2.013, -2.462], [-1.519, 0.123, -1.775], [-10.634, 0.123, -1.775], [-7.596, 0.123, -1.775], [-4.557, 0.123, -1.775], [-6.076, 4.341, -1.445], [-10.634, -1.787, -1.445], [-7.596, -1.787, -1.445], [-4.557, -1.787, -1.445], [-9.115, -2.78, -1.156], [-6.076, -2.78, -1.156], [-7.596, 3.348, -1.156], [-4.557, 3.348, -1.156], [-6.076, 0.476, -0.616], [-3.038, 0.476, -0.616], [-7.596, -5.652, -0.616], [-9.115, 0.476, -0.616], [-9.115, -3.248, 0.616], [-6.076, -3.248, 0.616], [-7.596, 2.88, 0.616], [-4.557, 2.88, 0.616], [-6.076, 0.008, 1.156], [-3.038, 0.008, 1.156], [-7.596, -6.119, 1.156], [-9.115, 0.008, 1.156], [-1.519, -0.985, 1.445], [-10.634, -0.985, 1.445], [-7.596, -0.985, 1.445], [-4.557, -0.985, 1.445], [-6.076, 3.233, 1.775], [-3.038, 3.233, 1.775], [-7.596, -2.894, 1.775], [-4.557, -2.894, 1.775], [-6.076, 1.343, 2.462], [-3.038, 1.343, 2.462], [-7.596, -4.785, 2.462], [-9.115, 1.343, 2.462], [-9.115, -2.729, 3.178], [-6.076, -2.729, 3.178], [-7.596, 3.399, 3.178], [-4.557, 3.399, 3.178], [-1.519, 1.509, 3.866], [-6.076, -4.619, 3.866], [-7.596, 1.509, 3.866], [-4.557, 1.509, 3.866], [-1.519, -0.401, 4.196], [-10.634, -0.401, 4.196], [-7.596, -0.401, 4.196], [-4.557, -0.401, 4.196], [-9.115, -1.394, 4.484], [-6.076, -1.394, 4.484], [-3.038, -1.394, 4.484], [-4.557, 4.734, 4.484], [-6.074, 1.892, 5.014], [-3.036, 1.883, 5.02], [-7.596, -4.244, 5.027], [-9.118, 1.891, 5.025], [-9.11, -1.834, 6.286], [-6.088, -1.821, 6.289], [-3.042, -1.823, 6.283], [-4.545, 4.299, 6.28], [-6.078, 1.363, 6.745], [-3.027, 1.384, 6.764], [-7.588, -4.739, 6.775], [-9.124, 1.4, 6.777], [-7.605, 0.424, 7.082], [-4.552, 0.423, 7.107], [-10.632, 0.424, 7.125], [-1.511, 0.432, 7.138], [-6.067, 4.669, 7.42], [-4.573, -1.47, 7.444], [-10.62, -1.473, 7.452], [-7.603, -1.46, 7.458], [-6.07, 2.724, 8.033], [-3.006, 2.709, 8.077], [-4.593, -3.387, 8.086], [-7.598, -3.41, 8.096], [-3.022, -1.365, 8.868], [-4.568, 4.761, 8.862], [-6.087, -1.343, 8.907], [-9.108, -1.348, 8.898], [-4.557, 2.786, 9.295], [-7.595, 2.846, 9.311], [-9.041, -3.302, 9.46], [-6.15, -3.29, 9.467], [-7.603, 1.02, 9.746], [-4.572, 0.948, 9.833], [-10.599, 0.959, 9.898], [-1.519, 0.937, 9.974], [-6.131, -0.008, 10.307], [-3.065, -0.075, 10.311], [-4.524, 6.045, 10.311], [-9.057, -0.035, 10.314], [-3.042, 3.182, 10.527], [-6.057, 3.114, 10.594], [-4.556, -2.928, 10.613], [-7.608, -2.959, 10.704], [-4.526, -2.119, 11.658], [-3.228, 3.841, 11.644], [-5.946, 2.949, 11.92], [-7.61, -0.697, 12.277], [-4.026, 5.393, 12.525], [-3.512, -0.724, 12.538], [-7.535, -3.25, 12.521], [-5.603, 0.878, 12.749], [-7.88, 2.774, 12.767], [-9.545, 0.766, 12.756], [-1.437, 0.802, 12.801], [-4.275, 2.862, 12.985], [-9.602, -1.794, 13.138], [-5.654, -1.645, 13.149], [-6.118, 4.426, 13.304], [-7.016, -4.982, 13.304], [-3.485, 1.118, 13.366], [-7.555, 0.95, 13.353], [-8.62, -0.336, 14.215], [-4.595, -0.282, 14.271], [-0.511, -0.257, 14.274], [-5.886, -3.658, 14.383], [-2.354, 2.453, 14.515], [-6.392, 2.448, 14.585], [-7.784, -2.14, 14.717], [-3.761, -2.113, 14.79], [-10.622, -0.032, 14.776], [-2.542, -0.041, 14.822], [-6.584, -0.066, 14.833], [-4.237, 4.072, 14.924], [-8.497, 1.504, 15.149], [-7.954, -4.591, 15.171], [-4.42, 1.508, 15.229], [-9.781, -1.81, 15.28], [-5.767, -1.851, 15.315], [-6.306, 4.292, 15.397], [-6.832, -3.223, 16.247], [-7.391, 2.892, 16.331], [-3.304, 2.894, 16.338], [-4.664, -0.46, 16.477], [-5.181, 5.702, 16.476], [-8.702, -0.456, 16.439], [-4.826, -2.954, 16.806], [-5.341, 3.168, 16.854], [-8.861, -2.944, 16.781], [-6.555, 1.116, 16.858], [-2.496, 1.127, 16.872], [-10.597, 1.118, 16.825], [-6.731, -1.402, 17.17], [-2.684, -1.385, 17.215], [-10.771, -1.391, 17.179], [-4.535, 1.38, 17.38], [-8.064, -4.721, 17.335], [-8.572, 1.396, 17.334], [-5.627, -0.016, 18.34], [-1.578, -0.025, 18.339], [-9.664, 0.0, 18.294], [-3.427, 2.774, 18.496], [-6.956, -3.36, 18.459], [-7.468, 2.784, 18.503], [-3.599, 0.264, 18.849], [-11.7, 0.255, 18.802], [-7.641, 0.266, 18.817], [-5.335, 4.326, 18.892], [-8.854, -1.787, 18.819], [-4.812, -1.791, 18.867], [-5.496, 1.839, 19.235], [-1.421, 1.809, 19.199], [-9.534, 1.842, 19.198], [-10.893, -1.513, 19.334], [-6.808, -1.511, 19.341], [-2.809, -1.524, 19.426]]}, "structure_relaxed_in_r2scan": {"lattice_angstrom": [[-4.557, 6.128, 0.0], [-7.596, -6.128, 0.0], [-0.489, -1.947, 35.64]], "species": ["B", "B", "B", "Ni", "Ni", "Ni", "Ni", "Ni", "Ni", "Ni", "Ni", "Ni", "Ni", "Ni", "Ni", "B", "B", "B", "B", "B", "B", "Ni", "Ni", "Ni", "Ni", "Ni", "Ni", "Ni", "Ni", "Ni", "Ni", "Ni", "Ni", "B", "B", "B", "O", "O", "O", "O", "Ga", "Ga", "Ga", "Ga", "O", "O", "O", "O", "Ga", "Ga", "Ga", "Ga", "O", "O", "O", "O", "O", "O", "O", "O", "Ga", "Ga", "Ga", "Ga", "O", "O", "O", "O", "Ga", "Ga", "Ga", "Ga", "O", "O", "O", "O", "O", "O", "O", "O", "Ga", "Ga", "Ga", "Ga", "O", "O", "O", "O", "Ga", "Ga", "Ga", "Ga", "O", "O", "O", "O", "O", "O", "O", "O", "Ga", "Ga", "Ga", "Ga", "O", "O", "O", "O", "Ga", "Ga", "Ga", "Ga", "O", "O", "O", "O", "O", "O", "O", "O", "Ga", "Ga", "Ga", "Ga", "O", "O", "O", "O", "Ga", "Ga", "Ga", "Ga", "O", "O", "O", "O", "O", "O", "O", "O", "Ga", "Ga", "Ga", "Ga", "O", "O", "O", "O", "Ga", "Ga", "Ga", "Ga", "O", "O", "O", "O", "O", "O", "O", "O", "Ga", "Ga", "Ga", "Ga", "O", "O", "O", "O", "Ga", "Ga", "Ga", "Ga", "O", "O", "O", "O", "O", "O", "O", "O", "Ga", "Ga", "Ga", "Ga", "O", "O", "O", "O", "Ga", "Ga", "Ga", "Ga", "O", "O", "O", "O", "B", "B", "B", "Ni", "Ni", "Ni", "Ni", "Ni", "Ni", "Ni", "Ni", "Ni", "Ni", "Ni", "Ni", "B", "B", "B", "B", "B", "B", "Ni", "Ni", "Ni", "Ni", "Ni", "Ni", "Ni", "Ni", "Ni", "Ni", "Ni", "Ni", "B", "B", "B", "B", "B", "B", "Ni", "Ni", "Ni", "Ni", "Ni", "Ni", "Ni", "Ni", "Ni", "Ni", "Ni", "Ni", "B", "B", "B", "B", "B", "B", "Ni", "Ni", "Ni", "Ni", "Ni", "Ni", "Ni", "Ni", "Ni", "Ni", "Ni", "Ni", "B", "B", "B"], "cartesian_positions_angstrom": [[-7.399, -0.943, -15.369], [-3.359, -0.928, -15.321], [-11.489, -0.943, -15.308], [-9.248, 1.831, -15.21], [-8.754, -4.311, -15.154], [-5.188, 1.845, -15.138], [-9.446, -0.705, -14.885], [-7.1, 3.418, -14.818], [-6.593, -2.74, -14.807], [-3.077, 3.401, -14.768], [-5.368, -0.674, -14.801], [-1.353, -0.632, -14.708], [-7.28, 0.908, -14.534], [-6.76, -5.218, -14.471], [-3.228, 0.898, -14.401], [-8.618, -2.51, -14.264], [-4.532, -2.489, -14.277], [-5.071, 3.691, -14.233], [-5.636, -3.873, -13.379], [-6.127, 2.402, -13.33], [-2.094, 2.225, -13.327], [-7.546, -1.07, -13.267], [-3.49, -1.088, -13.153], [-4.081, 5.139, -13.149], [-9.388, 0.518, -12.938], [-7.693, -3.548, -12.779], [-4.153, 2.602, -12.756], [-5.717, 0.564, -12.798], [-8.061, 2.526, -12.724], [-1.586, 0.503, -12.523], [-5.601, -2.068, -12.526], [-9.667, -2.037, -12.527], [-6.078, 4.071, -12.274], [-7.65, 0.473, -11.939], [-10.473, -0.505, -11.644], [-4.638, -0.675, -11.622], [-1.515, 0.201, -10.696], [-7.599, 0.28, -10.599], [-4.556, 0.127, -10.57], [-10.628, 0.198, -10.545], [-4.619, 3.383, -10.327], [-9.154, -2.691, -10.327], [-6.054, -2.686, -10.312], [-7.536, 3.361, -10.314], [-7.6, -3.704, -9.949], [-3.074, 2.396, -9.877], [-9.105, 2.428, -9.795], [-6.062, 2.351, -9.698], [-2.966, 0.519, -9.464], [-7.67, -5.59, -9.469], [-6.08, 0.517, -9.314], [-9.108, 0.581, -9.322], [-4.56, 4.715, -8.886], [-3.022, -1.426, -8.873], [-9.108, -1.393, -8.855], [-6.099, -1.402, -8.835], [-1.516, 0.649, -8.087], [-4.526, 0.623, -8.067], [-10.657, 0.656, -8.078], [-7.606, 0.642, -8.026], [-10.646, -1.284, -7.466], [-6.07, 4.827, -7.466], [-4.542, -1.289, -7.446], [-7.606, -1.302, -7.428], [-7.601, -3.19, -7.105], [-3.039, 2.949, -7.098], [-4.561, -3.176, -7.067], [-6.067, 2.951, -7.04], [-4.548, 1.969, -6.779], [-1.526, 1.978, -6.778], [-6.082, -4.15, -6.772], [-7.593, 2.001, -6.749], [-6.076, -0.94, -6.268], [-3.026, -0.941, -6.273], [-4.559, 5.194, -6.277], [-9.127, -0.94, -6.269], [-1.519, 1.491, -5.019], [-6.078, -4.638, -5.014], [-7.597, 1.48, -5.005], [-4.554, 1.484, -5.015], [-6.076, -1.377, -4.484], [-3.038, -1.377, -4.484], [-4.557, 4.751, -4.484], [-9.115, -1.377, -4.484], [-6.076, 3.757, -4.196], [-3.038, 3.757, -4.196], [-7.596, -2.371, -4.196], [-4.557, -2.371, -4.196], [-6.076, 1.848, -3.866], [-3.038, 1.848, -3.866], [-7.596, -4.28, -3.866], [-9.115, 1.848, -3.866], [-6.076, -0.043, -3.178], [-3.038, -0.043, -3.178], [-4.557, 6.085, -3.178], [-9.115, -0.043, -3.178], [-1.519, 2.013, -2.462], [-6.076, -4.115, -2.462], [-7.596, 2.013, -2.462], [-4.557, 2.013, -2.462], [-1.519, 0.123, -1.775], [-10.634, 0.123, -1.775], [-7.596, 0.123, -1.775], [-4.557, 0.123, -1.775], [-6.076, 4.341, -1.445], [-10.634, -1.787, -1.445], [-7.596, -1.787, -1.445], [-4.557, -1.787, -1.445], [-9.115, -2.78, -1.156], [-6.076, -2.78, -1.156], [-7.596, 3.348, -1.156], [-4.557, 3.348, -1.156], [-6.076, 0.476, -0.616], [-3.038, 0.476, -0.616], [-7.596, -5.652, -0.616], [-9.115, 0.476, -0.616], [-9.115, -3.248, 0.616], [-6.076, -3.248, 0.616], [-7.596, 2.88, 0.616], [-4.557, 2.88, 0.616], [-6.076, 0.008, 1.156], [-3.038, 0.008, 1.156], [-7.596, -6.119, 1.156], [-9.115, 0.008, 1.156], [-1.519, -0.985, 1.445], [-10.634, -0.985, 1.445], [-7.596, -0.985, 1.445], [-4.557, -0.985, 1.445], [-6.076, 3.233, 1.775], [-3.038, 3.233, 1.775], [-7.596, -2.894, 1.775], [-4.557, -2.894, 1.775], [-6.076, 1.343, 2.462], [-3.038, 1.343, 2.462], [-7.596, -4.785, 2.462], [-9.115, 1.343, 2.462], [-9.115, -2.729, 3.178], [-6.076, -2.729, 3.178], [-7.596, 3.399, 3.178], [-4.557, 3.399, 3.178], [-1.519, 1.509, 3.866], [-6.076, -4.619, 3.866], [-7.596, 1.509, 3.866], [-4.557, 1.509, 3.866], [-1.519, -0.401, 4.196], [-10.634, -0.401, 4.196], [-7.596, -0.401, 4.196], [-4.557, -0.401, 4.196], [-9.115, -1.394, 4.484], [-6.076, -1.394, 4.484], [-3.038, -1.394, 4.484], [-4.557, 4.734, 4.484], [-6.075, 1.875, 5.005], [-3.036, 1.867, 5.014], [-7.596, -4.262, 5.019], [-9.119, 1.872, 5.016], [-9.115, -1.84, 6.277], [-6.088, -1.831, 6.273], [-3.041, -1.832, 6.266], [-4.545, 4.297, 6.269], [-6.08, 1.356, 6.751], [-3.033, 1.378, 6.771], [-7.59, -4.749, 6.779], [-9.125, 1.387, 6.78], [-7.606, 0.406, 7.041], [-4.554, 0.404, 7.068], [-10.635, 0.408, 7.099], [-1.514, 0.418, 7.104], [-6.068, 4.658, 7.427], [-4.574, -1.483, 7.447], [-10.622, -1.487, 7.466], [-7.603, -1.471, 7.464], [-6.067, 2.715, 8.028], [-3.016, 2.699, 8.077], [-4.59, -3.396, 8.067], [-7.601, -3.42, 8.088], [-3.017, -1.37, 8.836], [-4.568, 4.748, 8.855], [-6.096, -1.346, 8.874], [-9.111, -1.359, 8.885], [-4.566, 2.775, 9.322], [-7.594, 2.838, 9.316], [-9.043, -3.309, 9.469], [-6.151, -3.291, 9.464], [-7.612, 1.003, 9.697], [-4.571, 0.928, 9.795], [-10.6, 0.96, 9.877], [-1.517, 0.932, 9.949], [-6.138, -0.005, 10.315], [-3.064, -0.086, 10.312], [-4.521, 6.047, 10.327], [-9.055, -0.027, 10.327], [-3.045, 3.159, 10.545], [-6.075, 3.075, 10.6], [-4.563, -2.9, 10.573], [-7.602, -2.972, 10.695], [-4.482, -2.092, 11.62], [-3.203, 3.86, 11.645], [-6.026, 2.883, 11.94], [-7.599, -0.716, 12.273], [-4.01, 5.392, 12.527], [-3.519, -0.703, 12.526], [-7.533, -3.275, 12.522], [-5.616, 0.83, 12.724], [-7.962, 2.792, 12.795], [-9.524, 0.752, 12.755], [-1.427, 0.777, 12.78], [-4.288, 2.839, 12.938], [-9.596, -1.785, 13.15], [-5.63, -1.683, 13.152], [-6.132, 4.427, 13.266], [-7.026, -4.997, 13.326], [-3.484, 1.102, 13.38], [-7.551, 0.954, 13.33], [-8.606, -0.336, 14.232], [-4.589, -0.283, 14.277], [-0.502, -0.262, 14.264], [-5.892, -3.67, 14.398], [-2.361, 2.446, 14.474], [-6.399, 2.448, 14.528], [-7.767, -2.141, 14.709], [-3.752, -2.1, 14.8], [-10.601, -0.046, 14.768], [-2.528, -0.033, 14.807], [-6.578, -0.062, 14.817], [-4.234, 4.061, 14.886], [-8.49, 1.51, 15.138], [-7.961, -4.59, 15.154], [-4.432, 1.524, 15.211], [-9.785, -1.829, 15.309], [-5.762, -1.845, 15.32], [-6.28, 4.298, 15.368], [-6.838, -3.226, 16.254], [-7.369, 2.9, 16.306], [-3.293, 2.906, 16.309], [-4.658, -0.444, 16.457], [-5.165, 5.706, 16.461], [-8.689, -0.449, 16.424], [-4.821, -2.946, 16.79], [-5.33, 3.187, 16.829], [-8.847, -2.932, 16.776], [-6.533, 1.126, 16.848], [-2.482, 1.135, 16.848], [-10.583, 1.12, 16.815], [-6.715, -1.394, 17.168], [-2.676, -1.373, 17.183], [-10.759, -1.38, 17.17], [-4.512, 1.405, 17.36], [-8.048, -4.713, 17.326], [-8.553, 1.409, 17.314], [-5.616, -0.002, 18.327], [-1.564, -0.008, 18.315], [-9.657, 0.002, 18.281], [-3.41, 2.788, 18.471], [-6.935, -3.348, 18.457], [-7.453, 2.802, 18.472], [-3.586, 0.287, 18.826], [-11.687, 0.272, 18.793], [-7.636, 0.281, 18.792], [-5.321, 4.339, 18.864], [-8.838, -1.78, 18.811], [-4.79, -1.775, 18.85], [-5.48, 1.857, 19.217], [-1.408, 1.83, 19.179], [-9.51, 1.852, 19.184], [-10.876, -1.498, 19.332], [-6.798, -1.492, 19.333], [-2.772, -1.495, 19.386]]}}], "notes_on_the_results": {"notes": ["at electron barriers under 0.31 eV the Fermi level is inside r²SCAN's own conduction band, whose electrons may hold the barrier up", "the search could add or remove atoms at the chemical potentials given, as if from a reservoir, and the interface energy includes what that gained; had the two crystals been their only source, with pure elements left over, the same cells would give 2.01 J/m², or less if those elements reacted in turn", "the valence edge is the highest level on the k-mesh, without spin–orbit coupling, so the gap and the hole barrier may be a little over this method's converged values"]}, "run_times": ["structure search with the learned potential PET-MAD, 5 runs (268 to 297 atoms): 1,189 to 1,671 s each on 16 vCPUs (AMD EPYC, Intel Xeon).", "r²SCAN relaxation, 4 runs (268 to 297 atoms): 585 to 1,979 s each on 16 vCPUs (Intel Xeon).", "r²SCAN single point (297 atoms): 964 s on 60 vCPUs (Intel Xeon).", "r²SCAN single point (281 atoms): 544 s on 16 vCPUs (Intel Xeon).", "r²SCAN single point, 2 runs (268 to 269 atoms): 454 to 546 s each on 60 vCPUs (Intel Xeon)."]}